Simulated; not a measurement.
{"material": "Cr in Al at 850 K", "family": "solutes at the grain boundaries of a chip's metals", "design": {"metal": "Al", "solute": "Cr", "kelvin": 850}, "subject": "A solute's segregation to high-angle grain boundaries of a metal", "method": "The DFT code: r²SCAN with PAW at 420 eV and Gaussian smearing of 0.2 eV, extrapolated to none, with spin where the host is Ni, and a starting spin on solutes that may keep one. One solute lies in a cube of 108 atoms, or at one of three high-angle boundaries in a periodic bicrystal of 88 to 100. The learned potential PET-OMat (or PET-MAD, for O and F in Ni) picks up to four sites at each, and DFT relaxes them. The boundaries' widths, the harmonic vibrations and the thermal expansion come from such a potential. White and Coghlan's isotherm combines the sites. Each energy is corrected, from DFT's stress, for the strain that the cell would release if the grain could swell or the boundary widen. The boundary's stiffness is the potential's.", "check_against_measurements": {"summary": "Fourteen pairs, eleven in Cu or Ni and one each in Al, Pt and Nb, were compared with tracer diffusion, Auger spectra, microanalysis and boundary energies (among them Divinski and co-workers' on Ag, Bi, Ge and Ni in Cu), whose methods can differ by 0.3 eV, and by 0.9 for Fe in Cu. The change between two solutes, which was tested only in Cu and Ni, was 0.28 eV off, against 0.46 for predicting no change (in Cu alone, 0.27 against 0.34), with 17 of 18 large changes in the right direction, and our values were on average 0.2 eV too strong, and up to 0.5, or 0.7 for Co in Nb, a metal that isn't offered because one of our boundaries in it is unsound. The measured values were about 0.6 of ours, so the error grows with the strength, and none stronger than −1.1 eV was checked outside Fe. In Fe, which isn't offered, ten pairs did worse than predicting no change (0.55 against 0.35). Six more pairs, whose measurements are probably only bounds, came out 0.2 to 0.7 eV stronger than those, and nothing checks a solute in Ag, the deepest site or the added volume. The clean boundaries' energies, which the reports print, failed a check against hot metals (0.92 J/m² in Cu, against 0.63).", "properties": {"free energy of segregation to the boundaries": {"bar": "missed, with an error in a change of 0.28 eV on the fourteen pairs that we picked after seeing the measurements and before calculating, which is just at the bar and beats the 0.46 of predicting no change, and of 0.47 eV, with 12 of 18 large changes in the right direction, under the rules as first written, where predicting no change gives 0.39", "least_change_taken_as_resolved": "0.55 eV"}}, "failed": {"a clean boundary's energy": "an error in a change of 0.60 in the logarithm, against a bar of 0.30 and 0.50 for predicting no change"}}, "limits": "Three ordered boundaries stand for a polycrystal's. The sites fill independently, so solutes neither attract nor repel one another, beyond their own images 7 to 10 Å away. Whether the solute would dissolve or precipitate isn't tested. A site is set aside if the boundary rebuilds around it and stays so without the solute. In the small cell one grain can slide about 1 Å towards a solute. Such sites are kept, and their number is rough. A solute with no preference comes out near −0.05 eV, since the sites that are counted can make several monolayers. A solute with spin starts from one state in each cell, and no lower one is sought. In test cells of non-magnetic metals, of which only Cu's had a grain boundary, other starts lowered none by more than 0.13 eV, except Co in Au (0.7 eV).", "values": [{"property": "volume that one dissolved atom adds", "value": -3.418, "unit": "Å³"}, {"property": "free energy of segregation to the boundaries", "value": -0.016, "unit": "eV"}, {"property": "segregation energy at the deepest site that was calculated", "value": -0.17, "unit": "eV"}], "free_energy_of_segregation_eV_by_kelvin": {"400": -0.072, "500": -0.058, "600": -0.045, "700": -0.033, "800": -0.021, "900": -0.011}, "report": "Al is fcc here, with a = 3.993 Å and a bulk modulus of 92 GPa.\nIn the grain, Cr (in place of one Al, 12 neighbours at 2.78 Å and the next at 4.01, +3.0 µB) changes the volume by -3.42 Å³, or -21% of one Al atom's. The learned potential PET-OMat relaxed that cell, and r²SCAN relaxed it further.\nThe energy to move one Cr from the grain to each site, without vibrations, so that a negative one attracts it. The learned potential PET-OMat picked and first relaxed these sites, and r²SCAN in the DFT code relaxed them further wherever its forces asked for that. A site's number names a place in that clean boundary, and is the same for every solute in this metal. Its count can take in other sites that are nearly alike.\n  Σ5(210) tilt, clean 0.66 J/m² at 0 K:\n    -0.04 eV, counted as 16.8 sites/nm² (in place of one Al, 0.0 Å from site 5, with like sites only 2.80 Å apart, 12 neighbours at 2.69–2.82 Å and the next at 3.98, +2.9 µB)\n    -0.02 eV, counted as 5.6 sites/nm² (in place of one Al, 0.0 Å from site 4, 12 neighbours at 2.68–2.96 Å and the next at 3.98, +2.9 µB)\n    +0.08 eV, counted as 5.6 sites/nm² (interstitial, 11 neighbours at 2.48–3.36 Å and the next at 4.16, +2.1 µB)\n  Σ9(221) tilt, clean 0.61 J/m² at 0 K:\n    +0.01 eV, counted as 4.2 sites/nm² (in place of one Al, 0.1 Å from site 7, with like sites only 2.82 Å apart, 11 neighbours at 2.70–2.79 Å and the next at 3.53, +2.8 µB)\n    +0.02 eV, counted as 4.2 sites/nm² (in place of one Al, with the grains slid, 12 neighbours at 2.72–2.89 Å and the next at 3.98, +2.8 µB)\n    +0.13 eV, counted as 4.2 sites/nm² (in place of one Al, with the grains slid, 11 neighbours at 2.63–2.77 Å and the next at 3.89, +2.6 µB)\n    +0.80 eV, counted as 7.0 sites/nm² (interstitial, with like sites only 2.82 Å apart, 10 neighbours at 2.45–2.85 Å and the next at 3.92, +2.3 µB)\n  Σ5(100) twist, clean 0.49 J/m² at 0 K:\n    -0.17 eV, counted as 20.1 sites/nm² (in place of one Al, 0.0 Å from site 3, with like sites only 2.79 Å apart, 12 neighbours at 2.71–2.91 Å and the next at 3.99, +2.7 µB)\n    -0.05 eV, counted as 2.5 sites/nm² (in place of one Al, 0.0 Å from site 5, 12 neighbours at 2.78 Å and the next at 4.01, +2.8 µB)\n    +0.77 eV, counted as 10.0 sites/nm² (interstitial, with like sites only 2.73 Å apart, 10 neighbours at 2.41–2.91 Å and the next at 4.15, +1.3 µB)\nTo the three boundaries together, at 850 K and a quarter of a monolayer, the free energy of segregation is -0.02 eV. It would be -0.12 without the vibrations and thermal expansion, which are the learned potential's, on the structures that it relaxed.\nThe isotherm gives every solute a lone atom's energy, even on neighbouring sites. If only every second one could fill where like sites are marked as close, and no site but those listed, the free energy would be +0.03 eV.", "cells": [{"cell": "clean grain", "dft_version": "0.2.0", "k_mesh": [8, 8, 8], "energy_eV": -58364.29508489518, "stress_GPa": [[-0.036, 0.0, -0.0], [0.0, -0.036, 0.0], [-0.0, 0.0, -0.036]], "total_site_moment_bohr_magnetons": 0.0, "start_made_by": "the ideal lattice", "start_angstrom": {"symbols": ["Al", "Al", "Al", "Al", "Al", "Al", "Al", "Al", "Al", "Al", "Al", "Al", "Al", "Al", "Al", "Al", "Al", "Al", "Al", "Al", "Al", "Al", "Al", "Al", "Al", "Al", "Al", "Al", "Al", "Al", "Al", "Al", "Al", "Al", "Al", "Al", "Al", "Al", "Al", "Al", "Al", "Al", "Al", "Al", "Al", "Al", "Al", "Al", "Al", "Al", "Al", "Al", "Al", "Al", "Al", "Al", "Al", "Al", "Al", "Al", "Al", "Al", "Al", "Al", "Al", "Al", "Al", "Al", "Al", "Al", "Al", "Al", "Al", "Al", "Al", "Al", "Al", "Al", "Al", "Al", "Al", "Al", "Al", "Al", "Al", "Al", "Al", "Al", "Al", "Al", "Al", "Al", "Al", "Al", "Al", "Al", "Al", "Al", "Al", "Al", "Al", "Al", "Al", "Al", "Al", "Al", "Al", "Al"], "cell": [[11.9796, 0.0, 0.0], [0.0, 11.9796, 0.0], [0.0, 0.0, 11.9796]], "positions": [[0.0, 0.0, 0.0], [0.0, 1.9966, 1.9966], [1.9966, 0.0, 1.9966], [1.9966, 1.9966, 0.0], [0.0, 0.0, 3.9932], [0.0, 1.9966, 5.9898], [1.9966, 0.0, 5.9898], [1.9966, 1.9966, 3.9932], [0.0, 0.0, 7.9864], [0.0, 1.9966, 9.983], [1.9966, 0.0, 9.983], [1.9966, 1.9966, 7.9864], [0.0, 3.9932, 0.0], [0.0, 5.9898, 1.9966], [1.9966, 3.9932, 1.9966], [1.9966, 5.9898, 0.0], [0.0, 3.9932, 3.9932], [0.0, 5.9898, 5.9898], [1.9966, 3.9932, 5.9898], [1.9966, 5.9898, 3.9932], [0.0, 3.9932, 7.9864], [0.0, 5.9898, 9.983], [1.9966, 3.9932, 9.983], [1.9966, 5.9898, 7.9864], [0.0, 7.9864, 0.0], [0.0, 9.983, 1.9966], [1.9966, 7.9864, 1.9966], [1.9966, 9.983, 0.0], [0.0, 7.9864, 3.9932], [0.0, 9.983, 5.9898], [1.9966, 7.9864, 5.9898], [1.9966, 9.983, 3.9932], [0.0, 7.9864, 7.9864], [0.0, 9.983, 9.983], [1.9966, 7.9864, 9.983], [1.9966, 9.983, 7.9864], [3.9932, 0.0, 0.0], [3.9932, 1.9966, 1.9966], [5.9898, 0.0, 1.9966], [5.9898, 1.9966, 0.0], [3.9932, 0.0, 3.9932], [3.9932, 1.9966, 5.9898], [5.9898, 0.0, 5.9898], [5.9898, 1.9966, 3.9932], [3.9932, 0.0, 7.9864], [3.9932, 1.9966, 9.983], [5.9898, 0.0, 9.983], [5.9898, 1.9966, 7.9864], [3.9932, 3.9932, 0.0], [3.9932, 5.9898, 1.9966], [5.9898, 3.9932, 1.9966], [5.9898, 5.9898, 0.0], [3.9932, 3.9932, 3.9932], [3.9932, 5.9898, 5.9898], [5.9898, 3.9932, 5.9898], [5.9898, 5.9898, 3.9932], [3.9932, 3.9932, 7.9864], [3.9932, 5.9898, 9.983], [5.9898, 3.9932, 9.983], [5.9898, 5.9898, 7.9864], [3.9932, 7.9864, 0.0], [3.9932, 9.983, 1.9966], [5.9898, 7.9864, 1.9966], [5.9898, 9.983, 0.0], [3.9932, 7.9864, 3.9932], [3.9932, 9.983, 5.9898], [5.9898, 7.9864, 5.9898], [5.9898, 9.983, 3.9932], [3.9932, 7.9864, 7.9864], [3.9932, 9.983, 9.983], [5.9898, 7.9864, 9.983], [5.9898, 9.983, 7.9864], [7.9864, 0.0, 0.0], [7.9864, 1.9966, 1.9966], [9.983, 0.0, 1.9966], [9.983, 1.9966, 0.0], [7.9864, 0.0, 3.9932], [7.9864, 1.9966, 5.9898], [9.983, 0.0, 5.9898], [9.983, 1.9966, 3.9932], [7.9864, 0.0, 7.9864], [7.9864, 1.9966, 9.983], [9.983, 0.0, 9.983], [9.983, 1.9966, 7.9864], [7.9864, 3.9932, 0.0], [7.9864, 5.9898, 1.9966], [9.983, 3.9932, 1.9966], [9.983, 5.9898, 0.0], [7.9864, 3.9932, 3.9932], [7.9864, 5.9898, 5.9898], [9.983, 3.9932, 5.9898], [9.983, 5.9898, 3.9932], [7.9864, 3.9932, 7.9864], [7.9864, 5.9898, 9.983], [9.983, 3.9932, 9.983], [9.983, 5.9898, 7.9864], [7.9864, 7.9864, 0.0], [7.9864, 9.983, 1.9966], [9.983, 7.9864, 1.9966], [9.983, 9.983, 0.0], [7.9864, 7.9864, 3.9932], [7.9864, 9.983, 5.9898], [9.983, 7.9864, 5.9898], [9.983, 9.983, 3.9932], [7.9864, 7.9864, 7.9864], [7.9864, 9.983, 9.983], [9.983, 7.9864, 9.983], [9.983, 9.983, 7.9864]]}, "relaxed_by_dft_angstrom": {"symbols": ["Al", "Al", "Al", "Al", "Al", "Al", "Al", "Al", "Al", "Al", "Al", "Al", "Al", "Al", "Al", "Al", "Al", "Al", "Al", "Al", "Al", "Al", "Al", "Al", "Al", "Al", "Al", "Al", "Al", "Al", "Al", "Al", "Al", "Al", "Al", "Al", "Al", "Al", "Al", "Al", "Al", "Al", "Al", "Al", "Al", "Al", "Al", "Al", "Al", "Al", "Al", "Al", "Al", "Al", "Al", "Al", "Al", "Al", "Al", "Al", "Al", "Al", "Al", "Al", "Al", "Al", "Al", "Al", "Al", "Al", "Al", "Al", "Al", "Al", "Al", "Al", "Al", "Al", "Al", "Al", "Al", "Al", "Al", "Al", "Al", "Al", "Al", "Al", "Al", "Al", "Al", "Al", "Al", "Al", "Al", "Al", "Al", "Al", "Al", "Al", "Al", "Al", "Al", "Al", "Al", "Al", "Al", "Al"], "cell": [[11.9796, 0.0, 0.0], [0.0, 11.9796, 0.0], [0.0, 0.0, 11.9796]], "positions": [[0.0, 0.0, -0.0], [0.0, 1.9966, 1.9966], [1.9966, 0.0, 1.9966], [1.9966, 1.9966, -0.0], [0.0, 0.0, 3.9932], [0.0, 1.9966, 5.9898], [1.9966, 0.0, 5.9898], [1.9966, 1.9966, 3.9932], [0.0, 0.0, 7.9864], [0.0, 1.9966, 9.983], [1.9966, 0.0, 9.983], [1.9966, 1.9966, 7.9864], [0.0, 3.9932, -0.0], [0.0, 5.9898, 1.9966], [1.9966, 3.9932, 1.9966], [1.9966, 5.9898, -0.0], [0.0, 3.9932, 3.9932], [0.0, 5.9898, 5.9898], [1.9966, 3.9932, 5.9898], [1.9966, 5.9898, 3.9932], [0.0, 3.9932, 7.9864], [0.0, 5.9898, 9.983], [1.9966, 3.9932, 9.983], [1.9966, 5.9898, 7.9864], [0.0, 7.9864, -0.0], [0.0, 9.983, 1.9966], [1.9966, 7.9864, 1.9966], [1.9966, 9.983, -0.0], [0.0, 7.9864, 3.9932], [0.0, 9.983, 5.9898], [1.9966, 7.9864, 5.9898], [1.9966, 9.983, 3.9932], [0.0, 7.9864, 7.9864], [0.0, 9.983, 9.983], [1.9966, 7.9864, 9.983], [1.9966, 9.983, 7.9864], [3.9932, 0.0, -0.0], [3.9932, 1.9966, 1.9966], [5.9898, 0.0, 1.9966], [5.9898, 1.9966, -0.0], [3.9932, 0.0, 3.9932], [3.9932, 1.9966, 5.9898], [5.9898, 0.0, 5.9898], [5.9898, 1.9966, 3.9932], [3.9932, 0.0, 7.9864], [3.9932, 1.9966, 9.983], [5.9898, 0.0, 9.983], [5.9898, 1.9966, 7.9864], [3.9932, 3.9932, -0.0], [3.9932, 5.9898, 1.9966], [5.9898, 3.9932, 1.9966], [5.9898, 5.9898, -0.0], [3.9932, 3.9932, 3.9932], [3.9932, 5.9898, 5.9898], [5.9898, 3.9932, 5.9898], [5.9898, 5.9898, 3.9932], [3.9932, 3.9932, 7.9864], [3.9932, 5.9898, 9.983], [5.9898, 3.9932, 9.983], [5.9898, 5.9898, 7.9864], [3.9932, 7.9864, -0.0], [3.9932, 9.983, 1.9966], [5.9898, 7.9864, 1.9966], [5.9898, 9.983, -0.0], [3.9932, 7.9864, 3.9932], [3.9932, 9.983, 5.9898], [5.9898, 7.9864, 5.9898], [5.9898, 9.983, 3.9932], [3.9932, 7.9864, 7.9864], [3.9932, 9.983, 9.983], [5.9898, 7.9864, 9.983], [5.9898, 9.983, 7.9864], [7.9864, 0.0, -0.0], [7.9864, 1.9966, 1.9966], [9.983, 0.0, 1.9966], [9.983, 1.9966, -0.0], [7.9864, 0.0, 3.9932], [7.9864, 1.9966, 5.9898], [9.983, 0.0, 5.9898], [9.983, 1.9966, 3.9932], [7.9864, 0.0, 7.9864], [7.9864, 1.9966, 9.983], [9.983, 0.0, 9.983], [9.983, 1.9966, 7.9864], [7.9864, 3.9932, -0.0], [7.9864, 5.9898, 1.9966], [9.983, 3.9932, 1.9966], [9.983, 5.9898, -0.0], [7.9864, 3.9932, 3.9932], [7.9864, 5.9898, 5.9898], [9.983, 3.9932, 5.9898], [9.983, 5.9898, 3.9932], [7.9864, 3.9932, 7.9864], [7.9864, 5.9898, 9.983], [9.983, 3.9932, 9.983], [9.983, 5.9898, 7.9864], [7.9864, 7.9864, -0.0], [7.9864, 9.983, 1.9966], [9.983, 7.9864, 1.9966], [9.983, 9.983, -0.0], [7.9864, 7.9864, 3.9932], [7.9864, 9.983, 5.9898], [9.983, 7.9864, 5.9898], [9.983, 9.983, 3.9932], [7.9864, 7.9864, 7.9864], [7.9864, 9.983, 9.983], [9.983, 7.9864, 9.983], [9.983, 9.983, 7.9864]]}}, {"cell": "grain with one Cr", "site": "in place of one Al, 12 neighbours at 2.78 Å and the next at 4.01, +3.0 µB", "energy_from_the_grain_eV": 0.0, "dft_version": "0.2.0", "k_mesh": [8, 8, 8], "energy_eV": -61206.98780617692, "stress_GPa": [[0.1465, -0.0, -0.0], [-0.0, 0.1465, -0.0], [-0.0, -0.0, 0.1465]], "total_site_moment_bohr_magnetons": 2.89, "start_made_by": "relaxation in the learned potential PET-OMat", "start_angstrom": {"symbols": ["Cr", "Al", "Al", "Al", "Al", "Al", "Al", "Al", "Al", "Al", "Al", "Al", "Al", "Al", "Al", "Al", "Al", "Al", "Al", "Al", "Al", "Al", "Al", "Al", "Al", "Al", "Al", "Al", "Al", "Al", "Al", "Al", "Al", "Al", "Al", "Al", "Al", "Al", "Al", "Al", "Al", "Al", "Al", "Al", "Al", "Al", "Al", "Al", "Al", "Al", "Al", "Al", "Al", "Al", "Al", "Al", "Al", "Al", "Al", "Al", "Al", "Al", "Al", "Al", "Al", "Al", "Al", "Al", "Al", "Al", "Al", "Al", "Al", "Al", "Al", "Al", "Al", "Al", "Al", "Al", "Al", "Al", "Al", "Al", "Al", "Al", "Al", "Al", "Al", "Al", "Al", "Al", "Al", "Al", "Al", "Al", "Al", "Al", "Al", "Al", "Al", "Al", "Al", "Al", "Al", "Al", "Al", "Al"], "cell": [[11.9796, 0.0, 0.0], [0.0, 11.9796, 0.0], [0.0, 0.0, 11.9796]], "positions": [[0.001141, 0.002503, 0.005775], [0.001141, 1.952184, 1.955455], [1.950822, 0.002503, 1.955455], [1.950822, 1.952184, 0.005775], [0.001141, 0.002503, 4.047259], [0.001141, 2.013411, 5.995575], [2.01205, 0.002503, 5.995575], [1.982563, 1.983924, 3.983773], [0.001141, 0.002503, 7.943891], [0.001141, 1.952184, 10.035695], [1.950822, 0.002503, 10.035695], [1.982563, 1.983924, 8.007377], [0.001141, 4.043987, 0.005775], [0.001141, 5.992303, 2.016683], [1.982563, 3.980501, 1.987196], [2.01205, 5.992303, 0.005775], [0.001141, 3.989108, 3.99238], [0.001141, 5.992303, 5.995575], [1.99975, 3.993639, 5.995575], [1.99975, 5.992303, 3.996911], [0.001141, 3.989108, 7.99877], [0.001141, 5.992303, 9.974467], [1.982563, 3.980501, 10.003954], [1.99975, 5.992303, 7.994239], [0.001141, 7.940619, 0.005775], [0.001141, 10.032423, 1.955455], [1.982563, 8.004105, 1.987196], [1.950822, 10.032423, 0.005775], [0.001141, 7.995498, 3.99238], [0.001141, 9.971195, 5.995575], [1.99975, 7.990967, 5.995575], [1.982563, 10.000682, 3.983773], [0.001141, 7.995498, 7.99877], [0.001141, 10.032423, 10.035695], [1.982563, 8.004105, 10.003954], [1.982563, 10.000682, 8.007377], [4.042626, 0.002503, 0.005775], [3.979139, 1.983924, 1.987196], [5.990941, 0.002503, 2.016683], [5.990941, 2.013411, 0.005775], [3.987746, 0.002503, 3.99238], [3.992278, 2.001111, 5.995575], [5.990941, 0.002503, 5.995575], [5.990941, 2.001111, 3.996911], [3.987746, 0.002503, 7.99877], [3.979139, 1.983924, 10.003954], [5.990941, 0.002503, 9.974467], [5.990941, 2.001111, 7.994239], [3.987746, 3.989108, 0.005775], [3.992278, 5.992303, 2.004383], [5.990941, 3.993639, 2.004383], [5.990941, 5.992303, 0.005775], [3.982257, 3.983619, 3.986891], [3.997464, 5.992303, 5.995575], [5.990941, 3.998826, 5.995575], [5.990941, 5.992303, 4.002097], [3.982257, 3.983619, 8.004259], [3.992278, 5.992303, 9.986767], [5.990941, 3.993639, 9.986767], [5.990941, 5.992303, 7.989053], [3.987746, 7.995498, 0.005775], [3.979139, 10.000682, 1.987196], [5.990941, 7.990967, 2.004383], [5.990941, 9.971195, 0.005775], [3.982257, 8.000988, 3.986891], [3.992278, 9.983495, 5.995575], [5.990941, 7.985781, 5.995575], [5.990941, 9.983495, 3.996911], [3.982257, 8.000988, 8.004259], [3.979139, 10.000682, 10.003954], [5.990941, 7.990967, 9.986767], [5.990941, 9.983495, 7.994239], [7.939257, 0.002503, 0.005775], [8.002744, 1.983924, 1.987196], [10.031061, 0.002503, 1.955455], [10.031061, 1.952184, 0.005775], [7.994136, 0.002503, 3.99238], [7.989605, 2.001111, 5.995575], [9.969833, 0.002503, 5.995575], [9.99932, 1.983924, 3.983773], [7.994136, 0.002503, 7.99877], [8.002744, 1.983924, 10.003954], [10.031061, 0.002503, 10.035695], [9.99932, 1.983924, 8.007377], [7.994136, 3.989108, 0.005775], [7.989605, 5.992303, 2.004383], [9.99932, 3.980501, 1.987196], [9.969833, 5.992303, 0.005775], [7.999626, 3.983619, 3.986891], [7.984419, 5.992303, 5.995575], [9.982133, 3.993639, 5.995575], [9.982133, 5.992303, 3.996911], [7.999626, 3.983619, 8.004259], [7.989605, 5.992303, 9.986767], [9.99932, 3.980501, 10.003954], [9.982133, 5.992303, 7.994239], [7.994136, 7.995498, 0.005775], [8.002744, 10.000682, 1.987196], [9.99932, 8.004105, 1.987196], [10.031061, 10.032423, 0.005775], [7.999626, 8.000988, 3.986891], [7.989605, 9.983495, 5.995575], [9.982133, 7.990967, 5.995575], [9.99932, 10.000682, 3.983773], [7.999626, 8.000988, 8.004259], [8.002744, 10.000682, 10.003954], [9.99932, 8.004105, 10.003954], [9.99932, 10.000682, 8.007377]]}, "relaxed_by_dft_angstrom": {"symbols": ["Cr", "Al", "Al", "Al", "Al", "Al", "Al", "Al", "Al", "Al", "Al", "Al", "Al", "Al", "Al", "Al", "Al", "Al", "Al", "Al", "Al", "Al", "Al", "Al", "Al", "Al", "Al", "Al", "Al", "Al", "Al", "Al", "Al", "Al", "Al", "Al", "Al", "Al", "Al", "Al", "Al", "Al", "Al", "Al", "Al", "Al", "Al", "Al", "Al", "Al", "Al", "Al", "Al", "Al", "Al", "Al", "Al", "Al", "Al", "Al", "Al", "Al", "Al", "Al", "Al", "Al", "Al", "Al", "Al", "Al", "Al", "Al", "Al", "Al", "Al", "Al", "Al", "Al", "Al", "Al", "Al", "Al", "Al", "Al", "Al", "Al", "Al", "Al", "Al", "Al", "Al", "Al", "Al", "Al", "Al", "Al", "Al", "Al", "Al", "Al", "Al", "Al", "Al", "Al", "Al", "Al", "Al", "Al"], "cell": [[11.9796, 0.0, 0.0], [0.0, 11.9796, 0.0], [0.0, 0.0, 11.9796]], "positions": [[0.001141, 0.002503, 0.005775], [0.001141, 1.970905, 1.974177], [1.969544, 0.002503, 1.974177], [1.969544, 1.970905, 0.005775], [0.001141, 0.002503, 4.015984], [0.001141, 2.002663, 5.995575], [2.001301, 0.002503, 5.995575], [1.989209, 1.990571, 3.989803], [0.001141, 0.002503, 7.975166], [0.001141, 1.970905, 10.016973], [1.969544, 0.002503, 10.016973], [1.989209, 1.990571, 8.001347], [0.001141, 4.012712, 0.005775], [0.001141, 5.992303, 2.005935], [1.989209, 3.986531, 1.993843], [2.001301, 5.992303, 0.005775], [0.001141, 3.994308, 3.99758], [0.001141, 5.992303, 5.995575], [2.000834, 3.995879, 5.995575], [2.000834, 5.992303, 3.999151], [0.001141, 3.994308, 7.99357], [0.001141, 5.992303, 9.985215], [1.989209, 3.986531, 9.997307], [2.000834, 5.992303, 7.991999], [0.001141, 7.971894, 0.005775], [0.001141, 10.013701, 1.974177], [1.989209, 7.998075, 1.993843], [1.969544, 10.013701, 0.005775], [0.001141, 7.990298, 3.99758], [0.001141, 9.981944, 5.995575], [2.000834, 7.988727, 5.995575], [1.989209, 9.994035, 3.989803], [0.001141, 7.990298, 7.99357], [0.001141, 10.013701, 10.016973], [1.989209, 7.998075, 9.997307], [1.989209, 9.994035, 8.001347], [4.01135, 0.002503, 0.005775], [3.985169, 1.990571, 1.993843], [5.990941, 0.002503, 2.005935], [5.990941, 2.002663, 0.005775], [3.992947, 0.002503, 3.99758], [3.994518, 2.002195, 5.995575], [5.990941, 0.002503, 5.995575], [5.990941, 2.002195, 3.999151], [3.992947, 0.002503, 7.99357], [3.985169, 1.990571, 9.997307], [5.990941, 0.002503, 9.985215], [5.990941, 2.002195, 7.991999], [3.992947, 3.994308, 0.005775], [3.994518, 5.992303, 2.005467], [5.990941, 3.995879, 2.005467], [5.990941, 5.992303, 0.005775], [3.989135, 3.990497, 3.993769], [3.996184, 5.992303, 5.995575], [5.990941, 3.997545, 5.995575], [5.990941, 5.992303, 4.000817], [3.989135, 3.990497, 7.997381], [3.994518, 5.992303, 9.985683], [5.990941, 3.995879, 9.985683], [5.990941, 5.992303, 7.990333], [3.992947, 7.990298, 0.005775], [3.985169, 9.994035, 1.993843], [5.990941, 7.988727, 2.005467], [5.990941, 9.981944, 0.005775], [3.989135, 7.994109, 3.993769], [3.994518, 9.982411, 5.995575], [5.990941, 7.987061, 5.995575], [5.990941, 9.982411, 3.999151], [3.989135, 7.994109, 7.997381], [3.985169, 9.994035, 9.997307], [5.990941, 7.988727, 9.985683], [5.990941, 9.982411, 7.991999], [7.970532, 0.002503, 0.005775], [7.996713, 1.990571, 1.993843], [10.012339, 0.002503, 1.974177], [10.012339, 1.970905, 0.005775], [7.988936, 0.002503, 3.99758], [7.987365, 2.002195, 5.995575], [9.980582, 0.002503, 5.995575], [9.992673, 1.990571, 3.989803], [7.988936, 0.002503, 7.99357], [7.996713, 1.990571, 9.997307], [10.012339, 0.002503, 10.016973], [9.992673, 1.990571, 8.001347], [7.988936, 3.994308, 0.005775], [7.987365, 5.992303, 2.005467], [9.992673, 3.986531, 1.993843], [9.980582, 5.992303, 0.005775], [7.992747, 3.990497, 3.993769], [7.985699, 5.992303, 5.995575], [9.981049, 3.995879, 5.995575], [9.981049, 5.992303, 3.999151], [7.992747, 3.990497, 7.997381], [7.987365, 5.992303, 9.985683], [9.992673, 3.986531, 9.997307], [9.981049, 5.992303, 7.991999], [7.988936, 7.990298, 0.005775], [7.996713, 9.994035, 1.993843], [9.992673, 7.998075, 1.993843], [10.012339, 10.013701, 0.005775], [7.992747, 7.994109, 3.993769], [7.987365, 9.982411, 5.995575], [9.981049, 7.988727, 5.995575], [9.992673, 9.994035, 3.989803], [7.992747, 7.994109, 7.997381], [7.996713, 9.994035, 9.997307], [9.992673, 7.998075, 9.997307], [9.992673, 9.994035, 8.001347]]}}, {"cell": "clean Σ5(210) tilt boundary", "dft_version": "0.2.0", "k_mesh": [6, 6, 3], "energy_eV": -47550.19484533505, "stress_GPa": [[1.1474, -0.0081, -0.0305], [-0.0081, 1.0438, -0.0202], [-0.0305, -0.0202, -0.1638]], "total_site_moment_bohr_magnetons": 0.0, "start_made_by": "relaxation in the learned potential PET-OMat", "start_angstrom": {"symbols": ["Al", "Al", "Al", "Al", "Al", "Al", "Al", "Al", "Al", "Al", "Al", "Al", "Al", "Al", "Al", "Al", "Al", "Al", "Al", "Al", "Al", "Al", "Al", "Al", "Al", "Al", "Al", "Al", "Al", "Al", "Al", "Al", "Al", "Al", "Al", "Al", "Al", "Al", "Al", "Al", "Al", "Al", "Al", "Al", "Al", "Al", "Al", "Al", "Al", "Al", "Al", "Al", "Al", "Al", "Al", "Al", "Al", "Al", "Al", "Al", "Al", "Al", "Al", "Al", "Al", "Al", "Al", "Al", "Al", "Al", "Al", "Al", "Al", "Al", "Al", "Al", "Al", "Al", "Al", "Al", "Al", "Al", "Al", "Al", "Al", "Al", "Al", "Al"], "cell": [[7.9864, 0.0, 0.0], [0.0, 8.929067, 0.0], [1.963323, -0.967316, 20.647925]], "positions": [[3.969121, 7.983656, 16.327994], [3.970422, 5.319845, 17.03033], [1.972177, 7.093885, 17.963649], [1.97211, 4.444408, 18.904418], [3.968736, 6.201106, 19.753597], [9.958331, -0.945847, 20.659217], [2.005004, 1.803582, 0.916911], [4.00163, 3.560279, 1.76609], [4.001562, 0.910802, 2.706859], [2.003317, 2.684842, 3.640178], [2.004619, 0.021032, 4.342514], [1.979569, 6.159783, 15.052795], [3.98274, 8.010216, 13.777139], [1.985715, 0.882248, 13.066823], [1.986866, 7.1207, 12.142896], [3.984285, 0.014464, 11.191094], [7.97837, 6.23461, 10.335254], [1.989455, 7.990224, 9.479414], [3.986874, 0.883988, 8.527612], [3.988024, 7.122439, 7.603685], [1.990999, -0.005528, 6.893369], [3.99417, 1.844905, 5.617713], [5.965721, 3.519122, 16.327994], [5.967022, 0.855312, 17.03033], [3.968777, 2.629352, 17.963649], [3.96871, -0.020125, 18.904418], [5.965336, 1.736572, 19.753597], [3.968531, 3.518686, 20.659217], [4.001604, 6.268115, 0.916911], [5.99823, 8.024813, 1.76609], [5.998162, 5.375336, 2.706859], [3.999917, 7.149376, 3.640178], [4.001219, 4.485565, 4.342514], [3.976169, 1.695249, 15.052795], [5.97934, 3.545683, 13.777139], [3.982315, 5.346782, 13.066823], [3.983466, 2.656167, 12.142896], [5.980885, 4.478997, 11.191094], [1.98857, 1.770077, 10.335254], [3.986055, 3.52569, 9.479414], [5.983474, 5.348521, 8.527612], [5.984624, 2.657906, 7.603685], [3.987599, 4.459005, 6.893369], [5.99077, 6.309438, 5.617713], [7.962321, 7.983656, 16.327994], [7.963622, 5.319845, 17.03033], [5.965377, 7.093885, 17.963649], [5.96531, 4.444408, 18.904418], [7.961936, 6.201106, 19.753597], [5.965131, -0.945847, 20.659217], [5.998204, 1.803582, 0.916911], [7.99483, 3.560279, 1.76609], [7.994762, 0.910802, 2.706859], [5.996517, 2.684842, 3.640178], [5.997819, 0.021032, 4.342514], [5.972769, 6.159783, 15.052795], [7.97594, 8.010216, 13.777139], [5.978915, 0.882248, 13.066823], [5.980066, 7.1207, 12.142896], [7.977485, 0.014464, 11.191094], [3.98517, 6.23461, 10.335254], [5.982655, 7.990224, 9.479414], [7.980074, 0.883988, 8.527612], [7.981224, 7.122439, 7.603685], [5.984199, -0.005528, 6.893369], [7.98737, 1.844905, 5.617713], [1.972521, 3.519122, 16.327994], [1.973822, 0.855312, 17.03033], [7.961977, 2.629352, 17.963649], [7.96191, -0.020125, 18.904418], [1.972136, 1.736572, 19.753597], [7.961731, 3.518686, 20.659217], [7.994804, 6.268115, 0.916911], [2.00503, 8.024813, 1.76609], [2.004962, 5.375336, 2.706859], [7.993117, 7.149376, 3.640178], [7.994419, 4.485565, 4.342514], [7.969369, 1.695249, 15.052795], [1.98614, 3.545683, 13.777139], [7.975515, 5.346782, 13.066823], [7.976666, 2.656167, 12.142896], [1.987685, 4.478997, 11.191094], [5.98177, 1.770077, 10.335254], [7.979255, 3.52569, 9.479414], [1.990274, 5.348521, 8.527612], [1.991424, 2.657906, 7.603685], [7.980799, 4.459005, 6.893369], [1.99757, 6.309438, 5.617713]]}, "relaxed_by_dft_angstrom": {"symbols": ["Al", "Al", "Al", "Al", "Al", "Al", "Al", "Al", "Al", "Al", "Al", "Al", "Al", "Al", "Al", "Al", "Al", "Al", "Al", "Al", "Al", "Al", "Al", "Al", "Al", "Al", "Al", "Al", "Al", "Al", "Al", "Al", "Al", "Al", "Al", "Al", "Al", "Al", "Al", "Al", "Al", "Al", "Al", "Al", "Al", "Al", "Al", "Al", "Al", "Al", "Al", "Al", "Al", "Al", "Al", "Al", "Al", "Al", "Al", "Al", "Al", "Al", "Al", "Al", "Al", "Al", "Al", "Al", "Al", "Al", "Al", "Al", "Al", "Al", "Al", "Al", "Al", "Al", "Al", "Al", "Al", "Al", "Al", "Al", "Al", "Al", "Al", "Al"], "cell": [[7.9864, 0.0, 0.0], [0.0, 8.929067, 0.0], [1.963323, -0.967316, 20.647925]], "positions": [[3.97259, 7.97898, 16.325213], [3.972203, 5.308927, 17.015453], [1.974022, 7.07277, 17.953382], [1.972997, 4.421212, 18.898987], [3.969067, 6.188509, 19.753048], [9.958331, -0.945848, 20.659217], [2.004673, 1.816178, 0.91746], [4.000743, 3.583476, 1.771521], [3.999718, 0.931918, 2.717126], [2.001537, 2.695761, 3.655055], [2.00115, 0.025707, 4.345295], [1.978063, 6.17674, 15.056726], [3.980667, 8.007582, 13.782592], [1.9841, 0.87279, 13.089037], [1.985766, 7.104908, 12.143829], [3.983712, 0.001213, 11.19996], [7.97837, 6.234611, 10.335254], [1.990027, 8.003474, 9.470548], [3.987973, 0.89978, 8.526679], [3.98964, 7.131898, 7.581471], [1.993072, -0.002894, 6.887916], [3.995676, 1.827947, 5.613782], [5.96919, 3.514447, 16.325213], [5.968803, 0.844393, 17.015453], [3.970622, 2.608236, 17.953382], [3.969597, -0.043322, 18.898987], [5.965667, 1.723976, 19.753048], [3.968531, 3.518686, 20.659217], [4.001273, 6.280712, 0.91746], [5.997343, 8.04801, 1.771521], [5.996318, 5.396451, 2.717126], [3.998137, 7.160294, 3.655055], [3.99775, 4.490241, 4.345295], [3.974663, 1.712207, 15.056726], [5.977267, 3.543048, 13.782592], [3.9807, 5.337323, 13.089037], [3.982366, 2.640374, 12.143829], [5.980312, 4.465747, 11.19996], [1.98857, 1.770077, 10.335254], [3.986627, 3.538941, 9.470548], [5.984573, 5.364313, 8.526679], [5.98624, 2.667364, 7.581471], [3.989672, 4.461639, 6.887916], [5.992276, 6.292481, 5.613782], [7.96579, 7.97898, 16.325213], [7.965403, 5.308927, 17.015453], [5.967222, 7.07277, 17.953382], [5.966197, 4.421212, 18.898987], [7.962267, 6.188509, 19.753048], [5.965131, -0.945848, 20.659217], [5.997873, 1.816178, 0.91746], [7.993943, 3.583476, 1.771521], [7.992918, 0.931918, 2.717126], [5.994737, 2.695761, 3.655055], [5.99435, 0.025707, 4.345295], [5.971263, 6.17674, 15.056726], [7.973867, 8.007582, 13.782592], [5.9773, 0.87279, 13.089037], [5.978966, 7.104908, 12.143829], [7.976912, 0.001213, 11.19996], [3.98517, 6.234611, 10.335254], [5.983227, 8.003474, 9.470548], [7.981173, 0.89978, 8.526679], [7.98284, 7.131898, 7.581471], [5.986272, -0.002894, 6.887916], [7.988876, 1.827947, 5.613782], [1.97599, 3.514447, 16.325213], [1.975603, 0.844393, 17.015453], [7.963822, 2.608236, 17.953382], [7.962797, -0.043322, 18.898987], [1.972467, 1.723976, 19.753048], [7.961731, 3.518686, 20.659217], [7.994473, 6.280712, 0.91746], [2.004143, 8.04801, 1.771521], [2.003118, 5.396451, 2.717126], [7.991337, 7.160294, 3.655055], [7.99095, 4.490241, 4.345295], [7.967863, 1.712207, 15.056726], [1.984067, 3.543048, 13.782592], [7.9739, 5.337323, 13.089037], [7.975566, 2.640374, 12.143829], [1.987112, 4.465747, 11.19996], [5.98177, 1.770077, 10.335254], [7.979827, 3.538941, 9.470548], [1.991373, 5.364313, 8.526679], [1.99304, 2.667364, 7.581471], [7.982872, 4.461639, 6.887916], [1.999076, 6.292481, 5.613782]]}}, {"cell": "Σ5(210) tilt boundary with one Cr", "site": "in place of one Al, 0.0 Å from site 5, with like sites only 2.80 Å apart, 12 neighbours at 2.69–2.82 Å and the next at 3.98, +2.9 µB", "energy_from_the_grain_eV": -0.039, "dft_version": "0.2.0", "k_mesh": [6, 6, 3], "energy_eV": -50392.925356393374, "stress_GPa": [[1.3508, -0.0087, -0.0373], [-0.0087, 1.2147, -0.0358], [-0.0373, -0.0358, 0.1006]], "total_site_moment_bohr_magnetons": 2.69, "start_made_by": "relaxation in the learned potential PET-OMat", "start_angstrom": {"symbols": ["Al", "Al", "Al", "Al", "Al", "Al", "Al", "Al", "Al", "Al", "Al", "Al", "Al", "Al", "Al", "Al", "Al", "Al", "Al", "Al", "Al", "Al", "Al", "Al", "Al", "Al", "Al", "Al", "Al", "Al", "Al", "Al", "Al", "Al", "Al", "Al", "Al", "Al", "Al", "Cr", "Al", "Al", "Al", "Al", "Al", "Al", "Al", "Al", "Al", "Al", "Al", "Al", "Al", "Al", "Al", "Al", "Al", "Al", "Al", "Al", "Al", "Al", "Al", "Al", "Al", "Al", "Al", "Al", "Al", "Al", "Al", "Al", "Al", "Al", "Al", "Al", "Al", "Al", "Al", "Al", "Al", "Al", "Al", "Al", "Al", "Al", "Al", "Al"], "cell": [[7.9864, 0.0, 0.0], [0.0, 8.929067, 0.0], [1.963323, -0.967316, 20.647925]], "positions": [[3.972159, 7.977171, 16.338868], [3.969627, 5.302499, 17.004899], [1.968648, 7.064914, 17.954838], [1.973623, 4.414205, 18.900273], [3.967794, 6.177777, 19.76284], [9.95631, -0.959366, 20.667845], [2.004071, 1.801967, 0.924614], [3.999504, 3.569685, 1.786505], [3.996941, 0.903225, 2.73168], [1.990892, 2.678244, 3.648118], [1.987964, 0.010732, 4.36383], [1.956908, 6.18408, 15.058533], [3.98159, 8.033581, 13.793738], [2.004307, 0.895645, 13.040676], [2.003308, 7.085108, 12.132955], [3.986144, -0.023941, 11.209156], [7.983319, 6.215443, 10.320966], [2.022304, 8.016148, 9.465038], [3.989951, 1.005658, 8.541101], [3.993855, 7.211463, 7.551014], [1.984182, 0.068978, 6.907063], [3.994127, 1.803457, 5.569886], [5.965109, 3.506247, 16.315614], [5.971263, 0.841349, 17.024016], [3.96798, 2.604051, 17.955847], [3.968592, -0.051181, 18.90785], [5.964564, 1.716359, 19.761474], [3.966641, 3.509753, 20.671569], [4.00015, 6.262854, 0.941034], [5.993559, 8.025415, 1.794089], [5.988945, 5.376444, 2.752994], [3.995677, 7.130376, 3.705673], [3.99409, 4.444598, 4.397425], [3.972861, 1.705624, 15.055784], [5.977155, 3.550392, 13.766425], [3.982418, 5.369651, 13.172232], [3.98528, 2.698182, 12.071387], [5.916527, 4.460917, 11.17086], [2.05283, 1.830304, 10.315116], [3.989203, 3.580858, 9.456157], [5.953545, 5.347696, 8.548172], [5.948435, 2.718735, 7.654629], [3.992688, 4.473398, 6.944972], [5.989695, 6.287787, 5.677738], [7.962789, 7.978044, 16.30387], [7.962925, 5.301597, 17.014393], [5.969371, 7.064569, 17.958558], [5.96334, 4.414007, 18.904026], [7.96148, 6.178963, 19.763831], [5.964407, -0.96071, 20.670528], [5.994612, 1.8007, 0.919205], [7.991445, 3.576072, 1.787255], [7.989349, 0.91228, 2.717533], [5.998189, 2.677893, 3.646037], [5.999493, 0.01097, 4.364136], [5.990918, 6.182372, 15.059842], [7.97628, 8.03034, 13.745072], [5.959112, 0.893185, 13.043758], [5.966954, 7.085676, 12.133149], [7.980217, -0.002782, 11.160041], [3.98839, 6.193984, 10.295033], [5.959122, 8.017257, 9.465655], [7.985313, 0.971404, 8.558099], [7.983971, 7.18009, 7.608758], [6.000117, 0.070757, 6.908006], [7.986655, 1.837018, 5.627897], [1.972232, 3.506007, 16.313238], [1.968947, 0.840936, 17.022495], [7.961568, 2.604604, 17.953195], [7.962081, -0.054102, 18.895854], [1.970994, 1.716321, 19.759896], [7.960539, 3.51017, 20.667403], [7.992678, 6.26368, 0.932813], [2.004863, 8.025122, 1.793873], [2.00522, 5.376601, 2.753949], [7.988969, 7.139523, 3.682681], [7.986287, 4.477302, 4.386735], [7.966514, 1.71381, 15.017173], [1.988651, 3.55254, 13.764407], [7.974343, 5.342168, 13.06617], [7.979224, 2.655844, 12.104185], [2.058069, 4.461538, 11.170657], [5.92368, 1.830372, 10.316962], [7.985736, 3.563343, 9.499244], [2.02901, 5.348828, 8.546863], [2.036017, 2.718927, 7.651841], [7.985311, 4.455243, 6.937418], [2.00038, 6.286342, 5.680199]]}, "relaxed_by_dft_angstrom": {"symbols": ["Al", "Al", "Al", "Al", "Al", "Al", "Al", "Al", "Al", "Al", "Al", "Al", "Al", "Al", "Al", "Al", "Al", "Al", "Al", "Al", "Al", "Al", "Al", "Al", "Al", "Al", "Al", "Al", "Al", "Al", "Al", "Al", "Al", "Al", "Al", "Al", "Al", "Al", "Al", "Cr", "Al", "Al", "Al", "Al", "Al", "Al", "Al", "Al", "Al", "Al", "Al", "Al", "Al", "Al", "Al", "Al", "Al", "Al", "Al", "Al", "Al", "Al", "Al", "Al", "Al", "Al", "Al", "Al", "Al", "Al", "Al", "Al", "Al", "Al", "Al", "Al", "Al", "Al", "Al", "Al", "Al", "Al", "Al", "Al", "Al", "Al", "Al", "Al"], "cell": [[7.9864, 0.0, 0.0], [0.0, 8.929067, 0.0], [1.963323, -0.967316, 20.647925]], "positions": [[3.972119, 7.959407, 16.339489], [3.971146, 5.293337, 17.022497], [1.968886, 7.060527, 17.959015], [1.971986, 4.410581, 18.902874], [3.966441, 6.177895, 19.762648], [9.956999, -0.959155, 20.668109], [2.004481, 1.803144, 0.925027], [4.000521, 3.566298, 1.78487], [3.999419, 0.913472, 2.728764], [1.995468, 2.684624, 3.646247], [1.991857, 0.017746, 4.356845], [1.968002, 6.170792, 15.061001], [3.98144, 8.029326, 13.797271], [2.001903, 0.900093, 13.05221], [1.996518, 7.110975, 12.139408], [3.987969, -0.002993, 11.207769], [7.979748, 6.23611, 10.328707], [2.009762, 8.018931, 9.476051], [3.987877, 0.962528, 8.549985], [3.986384, 7.180634, 7.584081], [1.991093, 0.052376, 6.901702], [3.99398, 1.822205, 5.596444], [5.965308, 3.494726, 16.318536], [5.968501, 0.830978, 17.023219], [3.97044, 2.597558, 17.960763], [3.967788, -0.054056, 18.908569], [5.964338, 1.716599, 19.759286], [3.96787, 3.507115, 20.668128], [3.999488, 6.26238, 0.932128], [5.995241, 8.028071, 1.785047], [5.98976, 5.380047, 2.73969], [3.998459, 7.145356, 3.684647], [3.999004, 4.468485, 4.382525], [3.975404, 1.693398, 15.061224], [5.972689, 3.558921, 13.769166], [3.982552, 5.36477, 13.123407], [3.985081, 2.681834, 12.092629], [5.945087, 4.477742, 11.177987], [2.025196, 1.81256, 10.327487], [3.988119, 3.572395, 9.460979], [5.966492, 5.359109, 8.549523], [5.959493, 2.699045, 7.641824], [3.989249, 4.482717, 6.928581], [5.988173, 6.313567, 5.661344], [7.963169, 7.966009, 16.314861], [7.964533, 5.29292, 17.016304], [5.970077, 7.060089, 17.960177], [5.96412, 4.411826, 18.903092], [7.961814, 6.177049, 19.760749], [5.963658, -0.960578, 20.668121], [5.995232, 1.801561, 0.92082], [7.991464, 3.573641, 1.78029], [7.991428, 0.917634, 2.711477], [5.999124, 2.683232, 3.646662], [6.004181, 0.018661, 4.35717], [5.985496, 6.173689, 15.057561], [7.978026, 8.040292, 13.765219], [5.964589, 0.899722, 13.057316], [5.97272, 7.111327, 12.140828], [7.976362, 0.012176, 11.183555], [3.98777, 6.221826, 10.31555], [5.965676, 8.015115, 9.469572], [7.981435, 0.940365, 8.552569], [7.984194, 7.163647, 7.601672], [5.98646, 0.05288, 6.901583], [7.987941, 1.837313, 5.619572], [1.976251, 3.494145, 16.317995], [1.973773, 0.830216, 17.024007], [7.961572, 2.598925, 17.953818], [7.961807, -0.052934, 18.900211], [1.970632, 1.714739, 19.757915], [7.959126, 3.506915, 20.668446], [7.993399, 6.265815, 0.928001], [2.003958, 8.028121, 1.787212], [2.007352, 5.378616, 2.738125], [7.989757, 7.145546, 3.664164], [7.989201, 4.484198, 4.369826], [7.970835, 1.713695, 15.032742], [1.994561, 3.558367, 13.768099], [7.976631, 5.359151, 13.078781], [7.977559, 2.667295, 12.11942], [2.02718, 4.478216, 11.175595], [5.948324, 1.811759, 10.328845], [7.980622, 3.562525, 9.486828], [2.009438, 5.360541, 8.547007], [2.018986, 2.699513, 7.640989], [7.981764, 4.456236, 6.919836], [2.000566, 6.301125, 5.64714]]}}, {"cell": "Σ5(210) tilt boundary with one Cr", "site": "in place of one Al, 0.0 Å from site 4, 12 neighbours at 2.68–2.96 Å and the next at 3.98, +2.9 µB", "energy_from_the_grain_eV": -0.021, "dft_version": "0.2.0", "k_mesh": [6, 6, 3], "energy_eV": -50392.906908416946, "stress_GPa": [[1.3691, -0.0042, -0.0411], [-0.0042, 1.2781, 0.008], [-0.0411, 0.008, 0.1221]], "total_site_moment_bohr_magnetons": 2.62, "start_made_by": "relaxation in the learned potential PET-OMat", "start_angstrom": {"symbols": ["Al", "Al", "Al", "Al", "Al", "Al", "Al", "Al", "Al", "Al", "Al", "Al", "Al", "Al", "Al", "Al", "Al", "Al", "Al", "Al", "Al", "Al", "Al", "Al", "Al", "Al", "Al", "Al", "Al", "Al", "Al", "Al", "Al", "Al", "Al", "Al", "Al", "Al", "Al", "Al", "Al", "Al", "Al", "Al", "Al", "Al", "Cr", "Al", "Al", "Al", "Al", "Al", "Al", "Al", "Al", "Al", "Al", "Al", "Al", "Al", "Al", "Al", "Al", "Al", "Al", "Al", "Al", "Al", "Al", "Al", "Al", "Al", "Al", "Al", "Al", "Al", "Al", "Al", "Al", "Al", "Al", "Al", "Al", "Al", "Al", "Al", "Al", "Al"], "cell": [[7.9864, 0.0, 0.0], [0.0, 8.929067, 0.0], [1.963323, -0.967316, 20.647925]], "positions": [[4.035548, 7.925489, 16.346326], [4.03672, 5.294989, 17.025378], [1.977697, 7.033642, 17.898439], [1.976524, 4.441592, 18.891068], [4.019296, 6.190484, 19.685337], [9.961625, -0.99369, 20.589755], [2.015121, 1.79209, 0.87687], [4.00254, 3.56203, 1.776155], [3.99927, 0.906388, 2.700289], [1.995074, 2.671914, 3.630333], [1.988262, 0.01556, 4.333175], [1.976844, 6.173885, 15.144091], [3.9776, 8.053112, 13.805146], [1.981198, 0.907901, 13.119284], [1.984227, 7.134832, 12.183105], [3.981274, 0.035691, 11.2156], [7.978888, 6.271466, 10.355939], [1.990179, 8.036311, 9.483564], [3.988226, 0.929871, 8.537177], [3.989047, 7.159117, 7.586866], [1.99257, 0.024901, 6.887657], [3.993545, 1.83224, 5.611106], [5.96907, 3.36701, 16.341872], [5.970471, 0.746996, 17.092395], [3.972792, 2.573842, 17.97192], [4.015129, -0.103966, 18.873125], [5.96776, 1.763875, 19.772553], [3.967901, 3.52892, 20.6493], [4.002344, 6.24045, 0.944728], [5.984351, 8.02209, 1.739675], [6.003609, 5.376136, 2.716606], [3.997515, 7.147518, 3.664145], [3.996547, 4.471235, 4.350531], [3.978102, 1.70081, 15.088652], [5.976015, 3.60568, 13.825095], [3.987201, 5.382808, 13.138704], [3.981348, 2.685308, 12.176176], [5.97971, 4.508777, 11.229309], [1.987995, 1.803395, 10.358815], [3.986088, 3.570699, 9.489222], [5.983389, 5.393145, 8.545044], [5.985433, 2.694705, 7.592298], [3.987263, 4.487795, 6.898189], [5.994928, 6.303911, 5.616601], [7.908401, 7.924868, 16.348493], [7.902604, 5.294666, 17.025459], [5.968743, 7.075436, 17.941931], [5.966767, 4.4579, 18.859189], [7.915905, 6.18922, 19.685885], [5.965727, -0.983533, 20.594223], [5.990805, 1.79125, 0.878765], [7.995327, 3.555829, 1.754696], [7.993216, 0.895425, 2.654946], [6.001777, 2.672321, 3.632193], [6.004775, 0.015395, 4.331488], [5.967212, 6.231986, 15.164685], [7.971493, 8.051944, 13.807121], [5.975045, 0.920022, 13.095378], [5.977744, 7.148301, 12.167858], [7.977647, 0.035478, 11.216801], [3.983127, 6.271303, 10.353727], [5.98237, 8.036381, 9.480075], [7.980134, 0.930399, 8.539085], [7.981939, 7.159521, 7.59224], [5.985344, 0.025172, 6.885492], [7.988016, 1.838676, 5.622649], [1.975237, 3.482413, 16.360621], [1.977973, 0.774799, 17.018588], [7.964511, 2.572834, 17.972067], [7.921755, -0.105591, 18.874957], [1.97337, 1.710594, 19.733084], [7.965887, 3.528726, 20.649626], [7.995825, 6.26938, 0.908215], [2.01911, 8.023652, 1.739146], [1.996701, 5.376711, 2.715729], [7.991058, 7.144081, 3.643056], [7.990913, 4.469205, 4.347402], [7.959768, 1.700402, 15.088016], [1.98359, 3.584799, 13.82044], [7.964692, 5.382591, 13.140759], [7.975155, 2.685161, 12.176317], [1.9867, 4.504847, 11.228544], [5.980929, 1.809164, 10.354063], [7.979722, 3.571757, 9.490854], [1.9906, 5.393822, 8.545015], [1.992554, 2.693714, 7.595986], [7.981588, 4.489614, 6.898707], [1.992518, 6.303694, 5.616234]]}, "relaxed_by_dft_angstrom": {"symbols": ["Al", "Al", "Al", "Al", "Al", "Al", "Al", "Al", "Al", "Al", "Al", "Al", "Al", "Al", "Al", "Al", "Al", "Al", "Al", "Al", "Al", "Al", "Al", "Al", "Al", "Al", "Al", "Al", "Al", "Al", "Al", "Al", "Al", "Al", "Al", "Al", "Al", "Al", "Al", "Al", "Al", "Al", "Al", "Al", "Al", "Al", "Cr", "Al", "Al", "Al", "Al", "Al", "Al", "Al", "Al", "Al", "Al", "Al", "Al", "Al", "Al", "Al", "Al", "Al", "Al", "Al", "Al", "Al", "Al", "Al", "Al", "Al", "Al", "Al", "Al", "Al", "Al", "Al", "Al", "Al", "Al", "Al", "Al", "Al", "Al", "Al", "Al", "Al"], "cell": [[7.9864, 0.0, 0.0], [0.0, 8.929067, 0.0], [1.963323, -0.967316, 20.647925]], "positions": [[4.004643, 7.927248, 16.343987], [4.007746, 5.284459, 17.027061], [1.974679, 7.039301, 17.938368], [1.974615, 4.424022, 18.892589], [4.006475, 6.180114, 19.712804], [9.959935, -0.983265, 20.620864], [2.013924, 1.787764, 0.895909], [4.002423, 3.560465, 1.77614], [4.001708, 0.908442, 2.709812], [1.996309, 2.67795, 3.641976], [1.997636, 0.01652, 4.342606], [1.977794, 6.165555, 15.110794], [3.969728, 8.048434, 13.799335], [1.983498, 0.919031, 13.087215], [1.98568, 7.137615, 12.166939], [3.984091, 0.038876, 11.209904], [7.975711, 6.272284, 10.348707], [1.989177, 8.038381, 9.484628], [3.986029, 0.932486, 8.534911], [3.987949, 7.160761, 7.591712], [1.990416, 0.029346, 6.892524], [3.993631, 1.836477, 5.61827], [5.968304, 3.413786, 16.338027], [5.96916, 0.768378, 17.06762], [3.978303, 2.577611, 17.972401], [3.998214, -0.087907, 18.890348], [5.966944, 1.73003, 19.767896], [3.973027, 3.516659, 20.656027], [4.002776, 6.250671, 0.936313], [5.988324, 8.023224, 1.752843], [6.000971, 5.376822, 2.716825], [3.998527, 7.146891, 3.661324], [4.000398, 4.470075, 4.353951], [3.969999, 1.686745, 15.078677], [5.977947, 3.588058, 13.811263], [3.983712, 5.380096, 13.112974], [3.985306, 2.683731, 12.164225], [5.978654, 4.509375, 11.221887], [1.987766, 1.806615, 10.345518], [3.986309, 3.573091, 9.488449], [5.983027, 5.394969, 8.540873], [5.984859, 2.697841, 7.598267], [3.986784, 4.491998, 6.89882], [5.996665, 6.31061, 5.618614], [7.93281, 7.927455, 16.343756], [7.929145, 5.283794, 17.025575], [5.968373, 7.058358, 17.944656], [5.967156, 4.438484, 18.877167], [7.928771, 6.180206, 19.710606], [5.966877, -0.981111, 20.621958], [5.991294, 1.787433, 0.895309], [7.994829, 3.555432, 1.762402], [7.994616, 0.901882, 2.682881], [6.003261, 2.677435, 3.643684], [6.002798, 0.015276, 4.340238], [5.971191, 6.205757, 15.10883], [7.984786, 8.048063, 13.800566], [5.977431, 0.910919, 13.096565], [5.977964, 7.14818, 12.163616], [7.974735, 0.038387, 11.212031], [3.985305, 6.272272, 10.346476], [5.980488, 8.03732, 9.479922], [7.978229, 0.930155, 8.536648], [7.979031, 7.162313, 7.596843], [5.982609, 0.032641, 6.890016], [7.98697, 1.851454, 5.623138], [1.975806, 3.461648, 16.342244], [1.97606, 0.779433, 17.033134], [7.957457, 2.577863, 17.971517], [7.937678, -0.087998, 18.88997], [1.973775, 1.711117, 19.750013], [7.96014, 3.516761, 20.65496], [7.99632, 6.2648, 0.910454], [2.016474, 8.023959, 1.754236], [2.001923, 5.376619, 2.716258], [7.993205, 7.149738, 3.643188], [7.99324, 4.482594, 4.347715], [7.974236, 1.687731, 15.077121], [1.983541, 3.584532, 13.799924], [7.971025, 5.381014, 13.113983], [7.971813, 2.683407, 12.161557], [1.987201, 4.506583, 11.213279], [5.980013, 1.809296, 10.350072], [7.9766, 3.574056, 9.487598], [1.987474, 5.394857, 8.537171], [1.988018, 2.696082, 7.596692], [7.978803, 4.496268, 6.896197], [1.991267, 6.311184, 5.617058]]}}, {"cell": "Σ5(210) tilt boundary with one Cr", "site": "interstitial, 11 neighbours at 2.48–3.36 Å and the next at 4.16, +2.1 µB", "energy_from_the_grain_eV": 0.083, "dft_version": "0.2.0", "k_mesh": [6, 6, 3], "energy_eV": -50933.20357992416, "stress_GPa": [[0.7318, -0.0054, -0.0234], [-0.0054, 0.2831, 0.1349], [-0.0234, 0.1349, -0.7021]], "total_site_moment_bohr_magnetons": 1.97, "start_made_by": "relaxation in the learned potential PET-OMat", "start_angstrom": {"symbols": ["Al", "Al", "Al", "Al", "Al", "Al", "Al", "Al", "Al", "Al", "Al", "Al", "Al", "Al", "Al", "Al", "Al", "Al", "Al", "Al", "Al", "Al", "Al", "Al", "Al", "Al", "Al", "Al", "Al", "Al", "Al", "Al", "Al", "Al", "Al", "Al", "Al", "Al", "Al", "Al", "Al", "Al", "Al", "Al", "Al", "Al", "Al", "Al", "Al", "Al", "Al", "Al", "Al", "Al", "Al", "Al", "Al", "Al", "Al", "Al", "Al", "Al", "Al", "Al", "Al", "Al", "Al", "Al", "Al", "Al", "Al", "Al", "Al", "Al", "Al", "Al", "Al", "Al", "Al", "Al", "Al", "Al", "Al", "Al", "Al", "Al", "Al", "Al", "Cr"], "cell": [[7.9864, 0.0, 0.0], [0.0, 8.929067, 0.0], [1.963323, -0.967316, 20.647925]], "positions": [[3.967517, 8.00724, 16.322099], [3.973368, 5.341403, 17.016337], [1.977184, 7.10817, 17.963741], [1.97576, 4.472423, 18.912445], [3.969859, 6.238982, 19.759483], [9.960459, -0.89141, 20.660249], [1.999256, 1.881439, 0.882848], [4.002518, 3.661512, 1.730172], [4.001462, 0.995971, 2.674532], [1.982095, 2.751451, 3.585711], [2.026173, 0.116649, 4.335999], [1.980687, 6.169513, 15.066308], [3.991735, 7.972663, 13.778108], [1.995414, 0.826269, 13.107518], [1.998098, 7.051281, 12.159441], [3.995332, -0.062547, 11.164378], [7.989879, 6.1607, 10.337076], [1.968497, 7.935571, 9.508621], [3.998886, 0.783443, 8.279271], [3.999459, 6.977398, 7.755878], [1.82728, -0.058626, 6.905699], [4.001852, 1.927269, 5.540871], [5.972456, 3.54871, 16.326647], [5.969819, 0.875422, 17.00168], [3.972239, 2.651927, 17.946777], [3.970117, 0.00303, 18.884018], [5.967093, 1.779986, 19.729871], [3.964172, 3.588218, 20.655704], [4.002968, 6.341344, 0.907363], [6.006116, 8.115165, 1.771445], [5.998472, 5.45705, 2.751471], [3.997512, 7.184586, 3.594055], [3.998187, 4.460478, 4.333083], [3.978648, 1.706746, 15.058662], [5.984578, 3.497155, 13.787913], [3.98946, 5.28741, 13.122189], [3.993538, 2.576527, 12.143925], [5.985918, 4.410024, 11.219477], [2.023071, 1.697488, 10.347219], [3.998229, 3.437043, 9.477066], [5.995334, 5.26645, 8.539283], [6.041063, 2.614721, 7.626123], [3.999791, 4.331971, 6.897557], [5.782338, 6.325074, 5.639356], [7.970772, 8.00672, 16.33368], [7.96678, 5.342822, 17.023934], [5.965887, 7.110527, 17.949084], [5.968247, 4.469596, 18.894017], [7.965272, 6.239686, 19.762162], [5.966619, -0.889272, 20.633275], [6.007587, 1.88156, 0.884847], [7.996212, 3.638443, 1.76998], [7.994099, 0.967827, 2.714595], [6.019369, 2.750949, 3.587522], [5.969243, 0.115366, 4.337033], [5.978752, 6.170144, 15.062524], [7.984826, 7.953659, 13.796544], [5.98614, 0.82729, 13.109724], [5.989209, 7.050983, 12.160208], [7.987678, -0.047073, 11.245801], [3.996126, 6.152816, 10.388807], [6.026858, 7.933432, 9.50896], [7.993559, 0.846368, 8.628248], [7.994661, 6.994022, 7.55949], [6.174305, -0.056817, 6.90761], [7.995022, 1.834649, 5.594796], [1.972691, 3.550284, 16.334681], [1.977305, 0.879193, 17.019435], [7.963788, 2.650507, 17.950467], [7.966938, 0.003185, 18.888493], [1.975302, 1.778496, 19.747826], [7.97015, 3.587989, 20.657692], [7.99603, 6.341741, 0.967566], [1.998035, 8.115548, 1.769397], [2.003381, 5.456806, 2.748697], [7.993364, 7.215383, 3.761128], [7.992605, 4.545129, 4.36522], [7.975131, 1.702732, 15.05875], [1.999177, 3.495476, 13.794701], [7.985071, 5.291106, 13.091752], [7.987795, 2.584264, 12.164372], [2.00412, 4.409029, 11.222166], [5.970139, 1.696499, 10.345561], [7.991553, 3.46577, 9.513134], [2.004365, 5.266416, 8.54169], [1.95979, 2.613766, 7.627542], [7.994452, 4.37763, 6.899612], [2.216379, 6.325212, 5.639299], [4.001165, 8.372827, 5.777919]]}, "relaxed_by_dft_angstrom": {"symbols": ["Al", "Al", "Al", "Al", "Al", "Al", "Al", "Al", "Al", "Al", "Al", "Al", "Al", "Al", "Al", "Al", "Al", "Al", "Al", "Al", "Al", "Al", "Al", "Al", "Al", "Al", "Al", "Al", "Al", "Al", "Al", "Al", "Al", "Al", "Al", "Al", "Al", "Al", "Al", "Al", "Al", "Al", "Al", "Al", "Al", "Al", "Al", "Al", "Al", "Al", "Al", "Al", "Al", "Al", "Al", "Al", "Al", "Al", "Al", "Al", "Al", "Al", "Al", "Al", "Al", "Al", "Al", "Al", "Al", "Al", "Al", "Al", "Al", "Al", "Al", "Al", "Al", "Al", "Al", "Al", "Al", "Al", "Al", "Al", "Al", "Al", "Al", "Al", "Cr"], "cell": [[7.9864, 0.0, 0.0], [0.0, 8.929067, 0.0], [1.963323, -0.967316, 20.647925]], "positions": [[3.97394, 8.007424, 16.323996], [3.978287, 5.339148, 17.011096], [1.980908, 7.106132, 17.955578], [1.977244, 4.467509, 18.902586], [3.972244, 6.235702, 19.746559], [9.962774, -0.899118, 20.65652], [2.015268, 1.866652, 0.891646], [4.005799, 3.634362, 1.742657], [4.004128, 0.9711, 2.728277], [1.982398, 2.759348, 3.59487], [1.962332, 0.110258, 4.328995], [1.983416, 6.166845, 15.068383], [3.991074, 7.964057, 13.784135], [1.992694, 0.821689, 13.111053], [1.995095, 7.052696, 12.166095], [3.993002, -0.058872, 11.183257], [7.986365, 6.163871, 10.363027], [1.973332, 7.936611, 9.512671], [3.995694, 0.784214, 8.349386], [3.994984, 6.984574, 7.776508], [1.803203, -0.045631, 6.912628], [4.005031, 2.004469, 5.54299], [5.977264, 3.541442, 16.323061], [5.975113, 0.87377, 17.008592], [3.977774, 2.646581, 17.941984], [3.973781, 0.001999, 18.888545], [5.96901, 1.774258, 19.733753], [3.971332, 3.570682, 20.645795], [4.005776, 6.321036, 0.877606], [6.007438, 8.104048, 1.752997], [6.000675, 5.438703, 2.716944], [4.002722, 7.174786, 3.537271], [4.003401, 4.501216, 4.332883], [3.983429, 1.699675, 15.056229], [5.98062, 3.492566, 13.79068], [3.987545, 5.285267, 13.129737], [3.990055, 2.579382, 12.157961], [5.98057, 4.405502, 11.227044], [2.020849, 1.698951, 10.357134], [3.994294, 3.443714, 9.48512], [5.99474, 5.268763, 8.557415], [6.02442, 2.616776, 7.636489], [3.995479, 4.373965, 6.903247], [5.824321, 6.352642, 5.628329], [7.972096, 7.999997, 16.331613], [7.968717, 5.337779, 17.019289], [5.969463, 7.111228, 17.950897], [5.970903, 4.466059, 18.88357], [7.967388, 6.2359, 19.748701], [5.968237, -0.895147, 20.644476], [5.995307, 1.868043, 0.891045], [7.997611, 3.630776, 1.757039], [7.996396, 0.986554, 2.674709], [6.024354, 2.759403, 3.595848], [6.040476, 0.108923, 4.331605], [5.980968, 6.159442, 15.063934], [7.979286, 7.953152, 13.795912], [5.984359, 0.822621, 13.110078], [5.985446, 7.050717, 12.16742], [7.98389, -0.048252, 11.24265], [3.992525, 6.154508, 10.410288], [6.014394, 7.936516, 9.513569], [7.988539, 0.858026, 8.644835], [7.990013, 6.999623, 7.609787], [6.19139, -0.044781, 6.914869], [7.991992, 1.851302, 5.605321], [1.975477, 3.541257, 16.334905], [1.978818, 0.870259, 17.015656], [7.965524, 2.646325, 17.950193], [7.967779, 9.1e-05, 18.890377], [1.977305, 1.768907, 19.739419], [7.966961, 3.570878, 20.646282], [7.997637, 6.327507, 0.927638], [2.001468, 8.104238, 1.751283], [2.007732, 5.438712, 2.714756], [7.994253, 7.206918, 3.662986], [7.997162, 4.567167, 4.359252], [7.97428, 1.68815, 15.062507], [1.996746, 3.490882, 13.800163], [7.9827, 5.29162, 13.094924], [7.983923, 2.581384, 12.17409], [2.002636, 4.404322, 11.229345], [5.964345, 1.699005, 10.356683], [7.98716, 3.470872, 9.523634], [1.994364, 5.267856, 8.557419], [1.967688, 2.616201, 7.637334], [7.988192, 4.387213, 6.898839], [2.175209, 6.350832, 5.627992], [3.998911, 8.410227, 5.742749]]}}, {"cell": "clean Σ9(221) tilt boundary", "dft_version": "0.2.0", "k_mesh": [6, 6, 2], "energy_eV": -51873.95274300951, "stress_GPa": [[0.6653, -0.0, -0.0], [-0.0, 0.4298, -0.0756], [-0.0, -0.0756, -0.1205]], "total_site_moment_bohr_magnetons": 0.0, "start_made_by": "relaxation in the learned potential PET-OMat", "start_angstrom": {"symbols": ["Al", "Al", "Al", "Al", "Al", "Al", "Al", "Al", "Al", "Al", "Al", "Al", "Al", "Al", "Al", "Al", "Al", "Al", "Al", "Al", "Al", "Al", "Al", "Al", "Al", "Al", "Al", "Al", "Al", "Al", "Al", "Al", "Al", "Al", "Al", "Al", "Al", "Al", "Al", "Al", "Al", "Al", "Al", "Al", "Al", "Al", "Al", "Al", "Al", "Al", "Al", "Al", "Al", "Al", "Al", "Al", "Al", "Al", "Al", "Al", "Al", "Al", "Al", "Al", "Al", "Al", "Al", "Al", "Al", "Al", "Al", "Al", "Al", "Al", "Al", "Al", "Al", "Al", "Al", "Al", "Al", "Al", "Al", "Al", "Al", "Al", "Al", "Al", "Al", "Al", "Al", "Al", "Al", "Al", "Al", "Al"], "cell": [[8.470856, 0.0, 0.0], [0.0, 8.470856, 0.0], [-0.0, -1.976533, 22.169873]], "positions": [[0.696981, 6.234235, 17.330133], [2.10879, 0.186205, 16.924385], [0.696981, 1.96728, 18.621892], [2.10879, 4.391044, 18.980704], [0.696981, -1.683618, 19.920353], [2.10879, 0.587889, 20.543976], [0.696981, 2.988031, 21.191383], [2.10879, 5.304702, 21.759375], [0.696981, 1.185464, 0.437215], [2.10879, 3.502134, 1.005208], [0.696981, 5.902277, 1.652615], [2.10879, 8.173784, 2.276238], [0.696981, 2.099122, 3.215887], [2.10879, 4.522885, 3.574698], [0.696981, 6.30396, 5.272205], [2.10879, 0.255931, 4.866457], [0.696981, 2.575184, 16.034259], [2.10879, 4.859469, 15.412936], [0.696981, -1.197228, 14.764753], [2.10879, 1.113983, 14.130154], [0.696981, 3.473735, 13.374828], [2.10879, 5.840253, 12.779496], [0.696981, -0.286709, 12.099228], [2.10879, 2.048191, 11.437266], [0.696981, 4.441974, 10.759324], [2.10879, 6.776875, 10.097363], [0.696981, 0.649913, 9.417095], [2.10879, 3.016431, 8.821762], [0.696981, 5.376183, 8.066436], [2.10879, 7.687393, 7.431838], [0.696981, 1.630697, 6.783655], [2.10879, 3.914982, 6.162332], [3.5206, 6.234235, 17.330133], [4.932409, 0.186205, 16.924385], [3.5206, 1.96728, 18.621892], [4.932409, 4.391044, 18.980704], [3.5206, -1.683618, 19.920353], [4.932409, 0.587889, 20.543976], [3.5206, 2.988031, 21.191383], [4.932409, 5.304702, 21.759375], [3.5206, 1.185464, 0.437215], [4.932409, 3.502134, 1.005208], [3.5206, 5.902277, 1.652615], [4.932409, 8.173784, 2.276238], [3.5206, 2.099122, 3.215887], [4.932409, 4.522885, 3.574698], [3.5206, 6.30396, 5.272205], [4.932409, 0.255931, 4.866457], [3.5206, 2.575184, 16.034259], [4.932409, 4.859469, 15.412936], [3.5206, -1.197228, 14.764753], [4.932409, 1.113983, 14.130154], [3.5206, 3.473735, 13.374828], [4.932409, 5.840253, 12.779496], [3.5206, -0.286709, 12.099228], [4.932409, 2.048191, 11.437266], [3.5206, 4.441974, 10.759324], [4.932409, 6.776875, 10.097363], [3.5206, 0.649913, 9.417095], [4.932409, 3.016431, 8.821762], [3.5206, 5.376183, 8.066436], [4.932409, 7.687393, 7.431838], [3.5206, 1.630697, 6.783655], [4.932409, 3.914982, 6.162332], [6.344218, 6.234235, 17.330133], [7.756028, 0.186205, 16.924385], [6.344218, 1.96728, 18.621892], [7.756028, 4.391044, 18.980704], [6.344218, -1.683618, 19.920353], [7.756028, 0.587889, 20.543976], [6.344218, 2.988031, 21.191383], [7.756028, 5.304702, 21.759375], [6.344218, 1.185464, 0.437215], [7.756028, 3.502134, 1.005208], [6.344218, 5.902277, 1.652615], [7.756028, 8.173784, 2.276238], [6.344218, 2.099122, 3.215887], [7.756028, 4.522885, 3.574698], [6.344218, 6.30396, 5.272205], [7.756028, 0.255931, 4.866457], [6.344218, 2.575184, 16.034259], [7.756028, 4.859469, 15.412936], [6.344218, -1.197228, 14.764753], [7.756028, 1.113983, 14.130154], [6.344218, 3.473735, 13.374828], [7.756028, 5.840253, 12.779496], [6.344218, -0.286709, 12.099228], [7.756028, 2.048191, 11.437266], [6.344218, 4.441974, 10.759324], [7.756028, 6.776875, 10.097363], [6.344218, 0.649913, 9.417095], [7.756028, 3.016431, 8.821762], [6.344218, 5.376183, 8.066436], [7.756028, 7.687393, 7.431838], [6.344218, 1.630697, 6.783655], [7.756028, 3.914982, 6.162332]]}, "relaxed_by_dft_angstrom": {"symbols": ["Al", "Al", "Al", "Al", "Al", "Al", "Al", "Al", "Al", "Al", "Al", "Al", "Al", "Al", "Al", "Al", "Al", "Al", "Al", "Al", "Al", "Al", "Al", "Al", "Al", "Al", "Al", "Al", "Al", "Al", "Al", "Al", "Al", "Al", "Al", "Al", "Al", "Al", "Al", "Al", "Al", "Al", "Al", "Al", "Al", "Al", "Al", "Al", "Al", "Al", "Al", "Al", "Al", "Al", "Al", "Al", "Al", "Al", "Al", "Al", "Al", "Al", "Al", "Al", "Al", "Al", "Al", "Al", "Al", "Al", "Al", "Al", "Al", "Al", "Al", "Al", "Al", "Al", "Al", "Al", "Al", "Al", "Al", "Al", "Al", "Al", "Al", "Al", "Al", "Al", "Al", "Al", "Al", "Al", "Al", "Al"], "cell": [[8.470856, 0.0, 0.0], [0.0, 8.470856, 0.0], [0.0, -1.976533, 22.169873]], "positions": [[0.696981, 6.229001, 17.336479], [2.10879, 0.177222, 16.872557], [0.696981, 1.940327, 18.605692], [2.10879, 4.371226, 19.00581], [0.696981, -1.684727, 19.921226], [2.10879, 0.599334, 20.554629], [0.696981, 2.985345, 21.175423], [2.10879, 5.308832, 21.767718], [0.696981, 1.181334, 0.428872], [2.10879, 3.50482, 1.021167], [0.696981, 5.890831, 1.641961], [2.10879, 8.174893, 2.275364], [0.696981, 2.118939, 3.190781], [2.10879, 4.549839, 3.590899], [0.696981, 6.312944, 5.324033], [2.10879, 0.261165, 4.860111], [0.696981, 2.576846, 16.02574], [2.10879, 4.871409, 15.406802], [0.696981, -1.206397, 14.759712], [2.10879, 1.113511, 14.11714], [0.696981, 3.477314, 13.383515], [2.10879, 5.834682, 12.773413], [0.696981, -0.284554, 12.097152], [2.10879, 2.055143, 11.438552], [0.696981, 4.435023, 10.758039], [2.10879, 6.774719, 10.099438], [0.696981, 0.655483, 9.423177], [2.10879, 3.012851, 8.813076], [0.696981, 5.376655, 8.079451], [2.10879, 7.696562, 7.436878], [0.696981, 1.618757, 6.789789], [2.10879, 3.913319, 6.170851], [3.5206, 6.229001, 17.336479], [4.932409, 0.177222, 16.872557], [3.5206, 1.940327, 18.605692], [4.932409, 4.371226, 19.00581], [3.5206, -1.684727, 19.921226], [4.932409, 0.599334, 20.554629], [3.5206, 2.985345, 21.175423], [4.932409, 5.308832, 21.767718], [3.5206, 1.181334, 0.428872], [4.932409, 3.50482, 1.021167], [3.5206, 5.890831, 1.641961], [4.932409, 8.174893, 2.275364], [3.5206, 2.118939, 3.190781], [4.932409, 4.549839, 3.590899], [3.5206, 6.312944, 5.324033], [4.932409, 0.261165, 4.860111], [3.5206, 2.576846, 16.02574], [4.932409, 4.871409, 15.406802], [3.5206, -1.206397, 14.759712], [4.932409, 1.113511, 14.11714], [3.5206, 3.477314, 13.383515], [4.932409, 5.834682, 12.773413], [3.5206, -0.284554, 12.097152], [4.932409, 2.055143, 11.438552], [3.5206, 4.435023, 10.758039], [4.932409, 6.774719, 10.099438], [3.5206, 0.655483, 9.423177], [4.932409, 3.012851, 8.813076], [3.5206, 5.376655, 8.079451], [4.932409, 7.696562, 7.436878], [3.5206, 1.618757, 6.789789], [4.932409, 3.913319, 6.170851], [6.344218, 6.229001, 17.336479], [7.756028, 0.177222, 16.872557], [6.344218, 1.940327, 18.605692], [7.756028, 4.371226, 19.00581], [6.344218, -1.684727, 19.921226], [7.756028, 0.599334, 20.554629], [6.344218, 2.985345, 21.175423], [7.756028, 5.308832, 21.767718], [6.344218, 1.181334, 0.428872], [7.756028, 3.50482, 1.021167], [6.344218, 5.890831, 1.641961], [7.756028, 8.174893, 2.275364], [6.344218, 2.118939, 3.190781], [7.756028, 4.549839, 3.590899], [6.344218, 6.312944, 5.324033], [7.756028, 0.261165, 4.860111], [6.344218, 2.576846, 16.02574], [7.756028, 4.871409, 15.406802], [6.344218, -1.206397, 14.759712], [7.756028, 1.113511, 14.11714], [6.344218, 3.477314, 13.383515], [7.756028, 5.834682, 12.773413], [6.344218, -0.284554, 12.097152], [7.756028, 2.055143, 11.438552], [6.344218, 4.435023, 10.758039], [7.756028, 6.774719, 10.099438], [6.344218, 0.655483, 9.423177], [7.756028, 3.012851, 8.813076], [6.344218, 5.376655, 8.079451], [7.756028, 7.696562, 7.436878], [6.344218, 1.618757, 6.789789], [7.756028, 3.913319, 6.170851]]}}, {"cell": "Σ9(221) tilt boundary with one Cr", "site": "in place of one Al, 0.1 Å from site 7, with like sites only 2.82 Å apart, 11 neighbours at 2.70–2.79 Å and the next at 3.53, +2.8 µB", "energy_from_the_grain_eV": 0.009, "dft_version": "0.2.0", "k_mesh": [6, 6, 2], "energy_eV": -54716.635554212146, "stress_GPa": [[1.0395, -0.0, -0.0], [-0.0, 0.7314, 0.0965], [-0.0, 0.0965, 0.1219]], "total_site_moment_bohr_magnetons": 2.65, "start_made_by": "relaxation in the learned potential PET-OMat", "start_angstrom": {"symbols": ["Al", "Al", "Al", "Al", "Al", "Al", "Al", "Al", "Al", "Al", "Al", "Al", "Al", "Al", "Al", "Al", "Al", "Al", "Al", "Al", "Al", "Al", "Al", "Al", "Al", "Al", "Al", "Al", "Al", "Al", "Al", "Al", "Al", "Al", "Al", "Al", "Al", "Al", "Al", "Al", "Al", "Al", "Al", "Al", "Al", "Al", "Al", "Al", "Al", "Al", "Al", "Al", "Al", "Al", "Al", "Al", "Al", "Al", "Al", "Al", "Al", "Al", "Cr", "Al", "Al", "Al", "Al", "Al", "Al", "Al", "Al", "Al", "Al", "Al", "Al", "Al", "Al", "Al", "Al", "Al", "Al", "Al", "Al", "Al", "Al", "Al", "Al", "Al", "Al", "Al", "Al", "Al", "Al", "Al", "Al", "Al"], "cell": [[8.470856, 0.0, 0.0], [0.0, 8.470856, 0.0], [0.0, -1.976533, 22.169873]], "positions": [[0.699034, 6.188377, 17.346772], [2.109942, 0.150712, 16.913116], [0.69893, 1.993247, 18.608241], [2.11009, 4.42469, 19.076081], [0.697541, -1.580152, 19.916203], [2.111549, 0.688548, 20.583208], [0.696914, 3.071542, 21.19585], [2.111562, 5.422609, 21.784096], [0.703301, 1.278513, 0.469347], [2.10958, 3.614414, 1.047914], [0.701672, 6.023645, 1.631859], [2.108266, 8.301342, 2.373995], [0.687591, 2.259618, 3.249259], [2.087938, 4.695729, 3.597887], [0.710435, 6.419523, 5.348692], [2.164955, 0.460013, 4.949012], [0.699655, 2.516206, 16.000475], [2.111626, 4.820587, 15.396157], [0.699087, -1.25964, 14.77287], [2.112715, 1.049517, 14.097066], [0.703152, 3.422999, 13.356708], [2.113203, 5.769479, 12.752219], [0.695738, -0.376949, 12.110127], [2.10772, 1.989185, 11.412253], [0.710894, 4.35848, 10.704257], [2.100812, 6.703461, 10.043537], [0.668528, 0.557192, 9.506511], [2.163125, 2.946536, 8.741518], [0.719121, 5.256701, 7.938461], [2.15116, 7.697373, 7.425526], [0.759225, 1.517794, 6.937051], [2.175184, 3.60372, 6.031897], [3.521544, 6.192762, 17.339029], [4.933146, 0.150712, 16.913116], [3.521544, 1.996127, 18.60916], [4.932998, 4.42469, 19.076081], [3.521544, -1.581429, 19.912257], [4.931539, 0.688548, 20.583208], [3.521544, 3.072146, 21.203218], [4.931526, 5.422609, 21.784096], [3.521544, 1.267736, 0.467171], [4.933508, 3.614414, 1.047914], [3.521544, 6.030862, 1.654368], [4.934822, 8.301342, 2.373995], [3.521544, 2.280162, 3.201477], [4.95515, 4.695729, 3.597887], [3.521544, 6.269143, 5.351911], [4.878132, 0.460013, 4.949012], [3.521544, 2.515718, 15.996868], [4.931462, 4.820587, 15.396157], [3.521544, -1.25862, 14.759542], [4.930373, 1.049517, 14.097066], [3.521544, 3.417711, 13.33628], [4.929885, 5.769479, 12.752219], [3.521544, -0.362578, 12.06907], [4.935368, 1.989185, 11.412253], [3.521544, 4.398826, 10.690239], [4.942275, 6.703461, 10.043537], [3.521544, 0.605548, 9.412942], [4.879963, 2.946536, 8.741518], [3.521544, 5.324934, 7.959495], [4.891928, 7.697373, 7.425526], [3.521544, 1.485058, 6.957728], [4.867903, 3.60372, 6.031897], [6.344054, 6.188377, 17.346772], [7.756972, 0.147468, 16.921858], [6.344157, 1.993247, 18.608241], [7.756972, 4.422578, 19.071247], [6.345547, -1.580152, 19.916203], [7.756972, 0.691762, 20.586711], [6.346174, 3.071542, 21.19585], [7.756972, 5.424505, 21.782742], [6.339787, 1.278513, 0.469347], [7.756972, 3.60801, 1.062773], [6.341415, 6.023645, 1.631859], [7.756972, 8.290338, 2.323891], [6.355496, 2.259618, 3.249259], [7.756972, 4.731489, 3.605067], [6.332652, 6.419523, 5.348692], [7.756972, 0.393123, 4.919554], [6.343433, 2.516206, 16.000475], [7.756972, 4.822192, 15.397317], [6.344001, -1.25964, 14.77287], [7.756972, 1.051738, 14.112618], [6.339936, 3.422999, 13.356708], [7.756972, 5.757387, 12.749859], [6.34735, -0.376949, 12.110127], [7.756972, 1.998256, 11.450525], [6.332194, 4.35848, 10.704257], [7.756972, 6.639332, 10.045889], [6.37456, 0.557192, 9.506511], [7.756972, 2.938359, 8.794068], [6.323967, 5.256701, 7.938461], [7.756972, 7.645163, 7.464029], [6.283863, 1.517794, 6.937051], [7.756972, 3.71618, 6.059883]]}, "relaxed_by_dft_angstrom": {"symbols": ["Al", "Al", "Al", "Al", "Al", "Al", "Al", "Al", "Al", "Al", "Al", "Al", "Al", "Al", "Al", "Al", "Al", "Al", "Al", "Al", "Al", "Al", "Al", "Al", "Al", "Al", "Al", "Al", "Al", "Al", "Al", "Al", "Al", "Al", "Al", "Al", "Al", "Al", "Al", "Al", "Al", "Al", "Al", "Al", "Al", "Al", "Al", "Al", "Al", "Al", "Al", "Al", "Al", "Al", "Al", "Al", "Al", "Al", "Al", "Al", "Al", "Al", "Cr", "Al", "Al", "Al", "Al", "Al", "Al", "Al", "Al", "Al", "Al", "Al", "Al", "Al", "Al", "Al", "Al", "Al", "Al", "Al", "Al", "Al", "Al", "Al", "Al", "Al", "Al", "Al", "Al", "Al", "Al", "Al", "Al", "Al"], "cell": [[8.470856, 0.0, 0.0], [0.0, 8.470856, 0.0], [0.0, -1.976533, 22.169873]], "positions": [[0.698786, 6.19828, 17.340763], [2.109562, 0.154624, 16.898767], [0.698396, 2.004551, 18.604744], [2.11004, 4.438456, 19.067253], [0.6996, -1.57422, 19.905224], [2.111275, 0.697352, 20.572063], [0.699177, 3.069728, 21.199481], [2.10927, 5.419799, 21.77055], [0.701984, 1.289528, 0.444927], [2.113502, 3.597508, 1.053959], [0.697279, 6.014233, 1.630577], [2.113008, 8.308415, 2.304106], [0.694156, 2.228724, 3.279852], [2.096927, 4.680459, 3.570096], [0.70233, 6.302972, 5.375428], [2.129747, 0.269332, 4.90589], [0.697339, 2.523149, 16.003793], [2.109474, 4.826041, 15.406298], [0.698946, -1.252149, 14.770604], [2.111457, 1.05439, 14.106091], [0.700253, 3.424113, 13.37156], [2.112671, 5.774614, 12.769153], [0.696856, -0.35751, 12.103594], [2.11029, 1.99302, 11.414119], [0.703706, 4.368514, 10.735638], [2.10747, 6.722392, 10.077814], [0.687217, 0.587969, 9.450696], [2.133421, 2.949299, 8.75552], [0.711738, 5.278714, 8.029824], [2.128291, 7.674933, 7.446627], [0.727755, 1.550416, 6.824795], [2.139772, 3.746814, 6.070212], [3.521544, 6.201486, 17.342375], [4.933526, 0.154624, 16.898767], [3.521544, 2.008845, 18.6035], [4.933047, 4.438456, 19.067253], [3.521544, -1.576188, 19.912511], [4.931813, 0.697352, 20.572063], [3.521544, 3.07261, 21.198527], [4.933818, 5.419799, 21.77055], [3.521544, 1.291413, 0.457327], [4.929586, 3.597508, 1.053959], [3.521544, 6.016692, 1.635496], [4.93008, 8.308415, 2.304106], [3.521544, 2.255389, 3.3958], [4.946161, 4.680459, 3.570096], [3.521544, 6.243627, 5.371927], [4.913341, 0.269332, 4.90589], [3.521544, 2.520147, 15.996179], [4.933613, 4.826041, 15.406298], [3.521544, -1.253417, 14.767813], [4.931631, 1.05439, 14.106091], [3.521544, 3.41961, 13.357548], [4.930417, 5.774614, 12.769153], [3.521544, -0.353081, 12.089491], [4.932798, 1.99302, 11.414119], [3.521544, 4.383902, 10.718231], [4.935618, 6.722392, 10.077814], [3.521544, 0.614793, 9.408594], [4.909667, 2.949299, 8.75552], [3.521544, 5.321984, 8.040601], [4.914797, 7.674933, 7.446627], [3.521544, 1.525503, 6.853182], [4.903315, 3.746814, 6.070212], [6.344302, 6.19828, 17.340763], [7.756972, 0.149568, 16.906519], [6.344691, 2.004551, 18.604744], [7.756972, 4.434277, 19.055411], [6.343488, -1.57422, 19.905224], [7.756972, 0.69806, 20.572333], [6.343911, 3.069728, 21.199481], [7.756972, 5.421007, 21.763274], [6.341104, 1.289528, 0.444927], [7.756972, 3.598759, 1.052266], [6.345809, 6.014233, 1.630577], [7.756972, 8.296742, 2.272262], [6.348932, 2.228724, 3.279852], [7.756972, 4.681451, 3.580308], [6.340758, 6.302972, 5.375428], [7.756972, 0.259384, 4.875668], [6.345749, 2.523149, 16.003793], [7.756972, 4.824493, 15.405735], [6.344142, -1.252149, 14.770604], [7.756972, 1.058621, 14.111699], [6.342835, 3.424113, 13.37156], [7.756972, 5.77132, 12.766023], [6.346232, -0.35751, 12.103594], [7.756972, 1.99438, 11.441072], [6.339382, 4.368514, 10.735638], [7.756972, 6.685671, 10.085756], [6.355871, 0.587969, 9.450696], [7.756972, 2.945889, 8.787282], [6.33135, 5.278714, 8.029824], [7.756972, 7.644792, 7.460662], [6.315333, 1.550416, 6.824795], [7.756972, 3.815356, 6.099701]]}}, {"cell": "Σ9(221) tilt boundary with one Cr", "site": "in place of one Al, with the grains slid, 12 neighbours at 2.72–2.89 Å and the next at 3.98, +2.8 µB", "energy_from_the_grain_eV": 0.018, "dft_version": "0.2.0", "k_mesh": [6, 6, 2], "energy_eV": -54716.627892506636, "stress_GPa": [[0.9453, -0.0, -0.0], [-0.0, 0.6238, -0.38], [-0.0, -0.38, 0.0686]], "total_site_moment_bohr_magnetons": 2.59, "start_made_by": "relaxation in the learned potential PET-OMat", "start_angstrom": {"symbols": ["Al", "Al", "Al", "Al", "Al", "Al", "Al", "Al", "Al", "Al", "Al", "Al", "Al", "Al", "Al", "Al", "Al", "Al", "Al", "Al", "Al", "Al", "Al", "Al", "Al", "Al", "Al", "Al", "Al", "Al", "Al", "Al", "Al", "Al", "Al", "Al", "Al", "Al", "Al", "Cr", "Al", "Al", "Al", "Al", "Al", "Al", "Al", "Al", "Al", "Al", "Al", "Al", "Al", "Al", "Al", "Al", "Al", "Al", "Al", "Al", "Al", "Al", "Al", "Al", "Al", "Al", "Al", "Al", "Al", "Al", "Al", "Al", "Al", "Al", "Al", "Al", "Al", "Al", "Al", "Al", "Al", "Al", "Al", "Al", "Al", "Al", "Al", "Al", "Al", "Al", "Al", "Al", "Al", "Al", "Al", "Al"], "cell": [[8.470856, 0.0, 0.0], [0.0, 8.470856, 0.0], [0.0, -1.976533, 22.169873]], "positions": [[0.697925, 6.581264, 17.434717], [2.113318, 0.381282, 16.73579], [0.697925, 1.751753, 18.690066], [2.139236, 4.216158, 18.396833], [0.697925, -2.392483, 20.039323], [2.098448, 0.083506, 20.463408], [0.697925, 2.645868, 21.199774], [2.195729, 4.838273, 21.973862], [0.697925, 0.664744, 0.44068], [2.111047, 3.056897, 0.913277], [0.697925, 5.421249, 1.732739], [2.085558, 7.706954, 2.456949], [0.697925, 1.693155, 3.002198], [2.115882, 3.983216, 3.587668], [0.697925, 6.312784, 4.705582], [2.116675, 0.285194, 4.967429], [0.697925, 2.847409, 16.171494], [2.116987, 5.154571, 15.533646], [0.697925, -0.97752, 14.756383], [2.10962, 1.418716, 14.166469], [0.697925, 3.767708, 13.499668], [2.109193, 6.094151, 12.815526], [0.697925, 0.032508, 12.1434], [2.108623, 2.374495, 11.480936], [0.697925, 4.71463, 10.797579], [2.109637, 7.08548, 10.197199], [0.697925, 0.984471, 9.449667], [2.109985, 3.30824, 8.807719], [0.697925, 5.709376, 8.159028], [2.108756, 7.999448, 7.528857], [0.697925, 1.951433, 6.710214], [2.115944, 4.364963, 6.210335], [3.547422, 6.550779, 17.454386], [4.933353, 0.405549, 16.751285], [3.490949, 1.748313, 18.685534], [4.933353, 4.027242, 19.250618], [3.531455, -2.292634, 20.064443], [4.933353, 0.16223, 20.435405], [3.557534, 2.622912, 21.235435], [4.933353, 4.846294, 21.935031], [3.55834, 0.629325, 0.417757], [4.933353, 2.985207, 0.920117], [3.568624, 5.414962, 1.700465], [4.933353, 7.695809, 2.35566], [3.51304, 1.652945, 2.979969], [4.933353, 3.944997, 3.575034], [3.527453, 6.316905, 4.619474], [4.933353, 0.266506, 4.931776], [3.534679, 2.84851, 16.164819], [4.933353, 5.15662, 15.509303], [3.52083, -0.969061, 14.754351], [4.933353, 1.411655, 14.151589], [3.517998, 3.762551, 13.48765], [4.933353, 6.093494, 12.814727], [3.520327, 0.029976, 12.14518], [4.933353, 2.373485, 11.47536], [3.521916, 4.716469, 10.79924], [4.933353, 7.089529, 10.193875], [3.521257, 0.984229, 9.452576], [4.933353, 3.312255, 8.80771], [3.524319, 5.710802, 8.159888], [4.933353, 8.003965, 7.518503], [3.527632, 1.945101, 6.720403], [4.933353, 4.371637, 6.191513], [6.319284, 6.550779, 17.454386], [7.753388, 0.381282, 16.73579], [6.375757, 1.748313, 18.685534], [7.727471, 4.216158, 18.396833], [6.335251, -2.292634, 20.064443], [7.768258, 0.083506, 20.463408], [6.309172, 2.622912, 21.235435], [7.670978, 4.838273, 21.973862], [6.308366, 0.629325, 0.417757], [7.755659, 3.056897, 0.913277], [6.298082, 5.414962, 1.700465], [7.781148, 7.706954, 2.456949], [6.353666, 1.652945, 2.979969], [7.750824, 3.983216, 3.587668], [6.339253, 6.316905, 4.619474], [7.750031, 0.285194, 4.967429], [6.332027, 2.84851, 16.164819], [7.749719, 5.154571, 15.533646], [6.345876, -0.969061, 14.754351], [7.757086, 1.418716, 14.166469], [6.348708, 3.762551, 13.48765], [7.757513, 6.094151, 12.815526], [6.346379, 0.029976, 12.14518], [7.758083, 2.374495, 11.480936], [6.34479, 4.716469, 10.79924], [7.757069, 7.08548, 10.197199], [6.345449, 0.984229, 9.452576], [7.756721, 3.30824, 8.807719], [6.342387, 5.710802, 8.159888], [7.75795, 7.999448, 7.528857], [6.339074, 1.945101, 6.720403], [7.750762, 4.364963, 6.210335]]}, "relaxed_by_dft_angstrom": {"symbols": ["Al", "Al", "Al", "Al", "Al", "Al", "Al", "Al", "Al", "Al", "Al", "Al", "Al", "Al", "Al", "Al", "Al", "Al", "Al", "Al", "Al", "Al", "Al", "Al", "Al", "Al", "Al", "Al", "Al", "Al", "Al", "Al", "Al", "Al", "Al", "Al", "Al", "Al", "Al", "Cr", "Al", "Al", "Al", "Al", "Al", "Al", "Al", "Al", "Al", "Al", "Al", "Al", "Al", "Al", "Al", "Al", "Al", "Al", "Al", "Al", "Al", "Al", "Al", "Al", "Al", "Al", "Al", "Al", "Al", "Al", "Al", "Al", "Al", "Al", "Al", "Al", "Al", "Al", "Al", "Al", "Al", "Al", "Al", "Al", "Al", "Al", "Al", "Al", "Al", "Al", "Al", "Al", "Al", "Al", "Al", "Al"], "cell": [[8.470856, 0.0, 0.0], [0.0, 8.470856, 0.0], [0.0, -1.976533, 22.169873]], "positions": [[0.697925, 6.57785, 17.393585], [2.110316, 0.401109, 16.77656], [0.697925, 1.777378, 18.705769], [2.140798, 4.218163, 18.353702], [0.697925, -2.346258, 20.003768], [2.097586, 0.099933, 20.48669], [0.697925, 2.599167, 21.234452], [2.150316, 4.841942, 21.949571], [0.697925, 0.696453, 0.438769], [2.115281, 3.067013, 0.949821], [0.697925, 5.42423, 1.758496], [2.098149, 7.717916, 2.439763], [0.697925, 1.663176, 3.037226], [2.116114, 3.958222, 3.60456], [0.697925, 6.319665, 4.617701], [2.114554, 0.285405, 4.978413], [0.697925, 2.835128, 16.175649], [2.116201, 5.133772, 15.517034], [0.697925, -0.966608, 14.757456], [2.112229, 1.414115, 14.173455], [0.697925, 3.758989, 13.485809], [2.109635, 6.098365, 12.818713], [0.697925, 0.02158, 12.141513], [2.110007, 2.361628, 11.478928], [0.697925, 4.718739, 10.800953], [2.109101, 7.07897, 10.189252], [0.697925, 0.974214, 9.453886], [2.109332, 3.309939, 8.817211], [0.697925, 5.699986, 8.160921], [2.108766, 7.987774, 7.529192], [0.697925, 1.955163, 6.734901], [2.112556, 4.363695, 6.219064], [3.546319, 6.548701, 17.412893], [4.933353, 0.415254, 16.778747], [3.50046, 1.744535, 18.696895], [4.933353, 4.045072, 19.14263], [3.512069, -2.27154, 20.034845], [4.933353, 0.137798, 20.472197], [3.536567, 2.609567, 21.23265], [4.933353, 4.847829, 21.91668], [3.543822, 0.670103, 0.424159], [4.933353, 3.0294, 0.943616], [3.549958, 5.420582, 1.726808], [4.933353, 7.704063, 2.376211], [3.519766, 1.633734, 3.020578], [4.933353, 3.936875, 3.582149], [3.525486, 6.318615, 4.553976], [4.933353, 0.266423, 4.958858], [3.535553, 2.841049, 16.174839], [4.933353, 5.135356, 15.488485], [3.519994, -0.960018, 14.758244], [4.933353, 1.409108, 14.158251], [3.519425, 3.756109, 13.472768], [4.933353, 6.098586, 12.818978], [3.521556, 0.020656, 12.14113], [4.933353, 2.36133, 11.472318], [3.522879, 4.720443, 10.802388], [4.933353, 7.081303, 10.186129], [3.520993, 0.973618, 9.454967], [4.933353, 3.313172, 8.816851], [3.522173, 5.700501, 8.157661], [4.933353, 7.995148, 7.526433], [3.525922, 1.956316, 6.737347], [4.933353, 4.374645, 6.197419], [6.320388, 6.548701, 17.412893], [7.75639, 0.401109, 16.77656], [6.366246, 1.744535, 18.696895], [7.725908, 4.218163, 18.353702], [6.354637, -2.27154, 20.034845], [7.76912, 0.099933, 20.48669], [6.330139, 2.609567, 21.23265], [7.71639, 4.841942, 21.949571], [6.322884, 0.670103, 0.424159], [7.751425, 3.067013, 0.949821], [6.316748, 5.420582, 1.726808], [7.768557, 7.717916, 2.439763], [6.34694, 1.633734, 3.020578], [7.750592, 3.958222, 3.60456], [6.34122, 6.318615, 4.553976], [7.752152, 0.285405, 4.978413], [6.331153, 2.841049, 16.174839], [7.750505, 5.133772, 15.517034], [6.346712, -0.960018, 14.758244], [7.754477, 1.414115, 14.173455], [6.347281, 3.756109, 13.472768], [7.757071, 6.098365, 12.818713], [6.34515, 0.020656, 12.14113], [7.756699, 2.361628, 11.478928], [6.343827, 4.720443, 10.802388], [7.757605, 7.07897, 10.189252], [6.345713, 0.973618, 9.454967], [7.757374, 3.309939, 8.817211], [6.344533, 5.700501, 8.157661], [7.75794, 7.987774, 7.529192], [6.340784, 1.956316, 6.737347], [7.75415, 4.363695, 6.219064]]}}, {"cell": "Σ9(221) tilt boundary with one Cr", "site": "in place of one Al, with the grains slid, 11 neighbours at 2.63–2.77 Å and the next at 3.89, +2.6 µB", "energy_from_the_grain_eV": 0.134, "dft_version": "0.2.0", "k_mesh": [6, 6, 2], "energy_eV": -54716.49961114119, "stress_GPa": [[1.001, -0.0, -0.0], [-0.0, 0.6605, -0.3597], [-0.0, -0.3597, 0.4231]], "total_site_moment_bohr_magnetons": 2.43, "start_made_by": "relaxation in the learned potential PET-OMat", "start_angstrom": {"symbols": ["Al", "Al", "Al", "Al", "Al", "Al", "Al", "Al", "Al", "Al", "Al", "Al", "Al", "Al", "Al", "Al", "Al", "Al", "Al", "Al", "Al", "Al", "Al", "Al", "Al", "Al", "Al", "Al", "Al", "Al", "Al", "Al", "Al", "Al", "Al", "Al", "Al", "Al", "Al", "Al", "Al", "Al", "Al", "Al", "Al", "Al", "Al", "Al", "Al", "Al", "Al", "Al", "Al", "Al", "Al", "Al", "Al", "Al", "Al", "Al", "Al", "Al", "Al", "Al", "Al", "Al", "Al", "Cr", "Al", "Al", "Al", "Al", "Al", "Al", "Al", "Al", "Al", "Al", "Al", "Al", "Al", "Al", "Al", "Al", "Al", "Al", "Al", "Al", "Al", "Al", "Al", "Al", "Al", "Al", "Al", "Al"], "cell": [[8.470856, 0.0, 0.0], [0.0, 8.470856, 0.0], [0.0, -1.976533, 22.169873]], "positions": [[0.630862, 5.921427, 17.319163], [2.073976, -0.141635, 17.184539], [0.63041, 3.000109, 18.433013], [2.018207, 5.085495, 19.435617], [0.650701, -1.072515, 19.704109], [2.096603, 1.341424, 20.151311], [0.632992, 3.694133, 21.190394], [2.142538, 6.018621, 21.958508], [0.713147, 1.894559, 0.130912], [2.102284, 4.175086, 0.809802], [0.693278, 6.623693, 1.848819], [2.105446, 9.154828, 2.222633], [0.685484, 2.268225, 3.972593], [2.099034, 4.678211, 3.436582], [0.698955, 5.987762, 5.452848], [2.110416, -0.216536, 4.734102], [0.717293, 2.028339, 15.976917], [2.109987, 4.41244, 15.482962], [0.703298, -1.614199, 14.798569], [2.10922, 0.657016, 14.049007], [0.704342, 3.061089, 13.386386], [2.110884, 5.416992, 12.802998], [0.701054, -0.711, 12.043348], [2.114463, 1.669861, 11.414342], [0.699232, 4.023001, 10.743788], [2.111499, 6.364363, 10.080435], [0.699074, 0.29068, 9.407994], [2.110053, 2.626525, 8.716361], [0.698566, 4.990779, 8.069431], [2.110925, 7.363685, 7.441548], [0.696868, 1.22391, 6.697028], [2.108444, 3.58706, 6.078248], [3.521544, 5.913616, 17.32072], [4.969113, -0.141635, 17.184539], [3.521544, 2.979275, 18.443609], [5.024881, 5.085495, 19.435617], [3.521544, -1.034212, 19.706313], [4.946485, 1.341424, 20.151311], [3.521544, 3.70887, 21.220417], [4.90055, 6.018621, 21.958508], [3.521544, 1.933298, 0.12494], [4.940805, 4.175086, 0.809802], [3.521544, 6.656131, 1.995192], [4.937643, 9.154828, 2.222633], [3.521544, 2.284501, 3.974083], [4.944055, 4.678211, 3.436582], [3.521544, 5.982739, 5.437718], [4.932672, -0.216536, 4.734102], [3.521544, 1.966811, 16.024236], [4.933101, 4.41244, 15.482962], [3.521544, -1.605586, 14.780214], [4.933868, 0.657016, 14.049007], [3.521544, 3.065337, 13.426218], [4.932204, 5.416992, 12.802998], [3.521544, -0.711761, 12.048219], [4.928625, 1.669861, 11.414342], [3.521544, 4.02021, 10.750164], [4.931589, 6.364363, 10.080435], [3.521544, 0.289572, 9.402282], [4.933036, 2.626525, 8.716361], [3.521544, 4.989528, 8.068133], [4.932163, 7.363685, 7.441548], [3.521544, 1.224765, 6.694448], [4.934644, 3.58706, 6.078248], [6.412227, 5.921427, 17.319163], [7.756972, 0.360754, 17.575088], [6.412678, 3.000109, 18.433013], [7.756972, 5.095175, 19.392708], [6.392387, -1.072515, 19.704109], [7.756972, 1.314589, 20.257265], [6.410096, 3.694133, 21.190394], [7.756972, 6.034355, 21.792351], [6.329941, 1.894559, 0.130912], [7.756972, 4.12757, 0.851061], [6.349811, 6.623693, 1.848819], [7.756972, 9.100185, 2.158347], [6.357604, 2.268225, 3.972593], [7.756972, 4.694919, 3.450531], [6.344133, 5.987762, 5.452848], [7.756972, -0.215696, 4.713582], [6.325796, 2.028339, 15.976917], [7.756972, 4.425077, 15.384633], [6.33979, -1.614199, 14.798569], [7.756972, 0.651425, 14.051522], [6.338746, 3.061089, 13.386386], [7.756972, 5.427329, 12.774985], [6.342034, -0.711, 12.043348], [7.756972, 1.665887, 11.417596], [6.343857, 4.023001, 10.743788], [7.756972, 6.367884, 10.071792], [6.344015, 0.29068, 9.407994], [7.756972, 2.626769, 8.722587], [6.344522, 4.990779, 8.069431], [7.756972, 7.369113, 7.438561], [6.34622, 1.22391, 6.697028], [7.756972, 3.586627, 6.086856]]}, "relaxed_by_dft_angstrom": {"symbols": ["Al", "Al", "Al", "Al", "Al", "Al", "Al", "Al", "Al", "Al", "Al", "Al", "Al", "Al", "Al", "Al", "Al", "Al", "Al", "Al", "Al", "Al", "Al", "Al", "Al", "Al", "Al", "Al", "Al", "Al", "Al", "Al", "Al", "Al", "Al", "Al", "Al", "Al", "Al", "Al", "Al", "Al", "Al", "Al", "Al", "Al", "Al", "Al", "Al", "Al", "Al", "Al", "Al", "Al", "Al", "Al", "Al", "Al", "Al", "Al", "Al", "Al", "Al", "Al", "Al", "Al", "Al", "Cr", "Al", "Al", "Al", "Al", "Al", "Al", "Al", "Al", "Al", "Al", "Al", "Al", "Al", "Al", "Al", "Al", "Al", "Al", "Al", "Al", "Al", "Al", "Al", "Al", "Al", "Al", "Al", "Al"], "cell": [[8.470856, 0.0, 0.0], [0.0, 8.470856, 0.0], [0.0, -1.976533, 22.169873]], "positions": [[0.654061, 5.97358, 17.28611], [2.090715, -0.123955, 17.166857], [0.657331, 2.957558, 18.471971], [2.054517, 5.085192, 19.374749], [0.682031, -1.045065, 19.709188], [2.10262, 1.352031, 20.240297], [0.658584, 3.684974, 21.237179], [2.12564, 6.033957, 21.897991], [0.704724, 1.89731, 0.16204], [2.104308, 4.165377, 0.847957], [0.697184, 6.626496, 1.846412], [2.106973, 9.125209, 2.213415], [0.690734, 2.242239, 4.004758], [2.102225, 4.644898, 3.456472], [0.697811, 5.973494, 5.412522], [2.10972, -0.215864, 4.750456], [0.704921, 2.042749, 15.982622], [2.102302, 4.410685, 15.453772], [0.695045, -1.593217, 14.762909], [2.10901, 0.683312, 14.06199], [0.700199, 3.065917, 13.376837], [2.108594, 5.42701, 12.783902], [0.701342, -0.698162, 12.049164], [2.112544, 1.662439, 11.407925], [0.699488, 4.030584, 10.739374], [2.111667, 6.373746, 10.080352], [0.69798, 0.28054, 9.397988], [2.108027, 2.626539, 8.729139], [0.699206, 4.98868, 8.062298], [2.11043, 7.349907, 7.435981], [0.69733, 1.236597, 6.704777], [2.109792, 3.583504, 6.071959], [3.521544, 5.929421, 17.277353], [4.952373, -0.123955, 17.166857], [3.521544, 2.941138, 18.475943], [4.988571, 5.085192, 19.374749], [3.521544, -0.999837, 19.668886], [4.940468, 1.352031, 20.240297], [3.521544, 3.700295, 21.262562], [4.917448, 6.033957, 21.897991], [3.521544, 1.924874, 0.153493], [4.93878, 4.165377, 0.847957], [3.521544, 6.647693, 1.943414], [4.936116, 9.125209, 2.213415], [3.521544, 2.243233, 4.007539], [4.940863, 4.644898, 3.456472], [3.521544, 5.971189, 5.4065], [4.933368, -0.215864, 4.750456], [3.521544, 2.019268, 16.007815], [4.940786, 4.410685, 15.453772], [3.521544, -1.584632, 14.760023], [4.934078, 0.683312, 14.06199], [3.521544, 3.069149, 13.397087], [4.934495, 5.42701, 12.783902], [3.521544, -0.699752, 12.05515], [4.930544, 1.662439, 11.407925], [3.521544, 4.029914, 10.742563], [4.931421, 6.373746, 10.080352], [3.521544, 0.27799, 9.39515], [4.935061, 2.626539, 8.729139], [3.521544, 4.989479, 8.061645], [4.932658, 7.349907, 7.435981], [3.521544, 1.236615, 6.702539], [4.933296, 3.583504, 6.071959], [6.389027, 5.97358, 17.28611], [7.756972, 0.273342, 17.586127], [6.385757, 2.957558, 18.471971], [7.756972, 5.095114, 19.354044], [6.361058, -1.045065, 19.709188], [7.756972, 1.312126, 20.273034], [6.384504, 3.684974, 21.237179], [7.756972, 6.028529, 21.811197], [6.338364, 1.89731, 0.16204], [7.756972, 4.134363, 0.858822], [6.345904, 6.626496, 1.846412], [7.756972, 9.085207, 2.184036], [6.352354, 2.242239, 4.004758], [7.756972, 4.66214, 3.452131], [6.345277, 5.973494, 5.412522], [7.756972, -0.209346, 4.74419], [6.338167, 2.042749, 15.982622], [7.756972, 4.420049, 15.412311], [6.348043, -1.593217, 14.762909], [7.756972, 0.680991, 14.058233], [6.34289, 3.065917, 13.376837], [7.756972, 5.425877, 12.768651], [6.341746, -0.698162, 12.049164], [7.756972, 1.660973, 11.407888], [6.343601, 4.030584, 10.739374], [7.756972, 6.375818, 10.07468], [6.345109, 0.28054, 9.397988], [7.756972, 2.626735, 8.732107], [6.343882, 4.98868, 8.062298], [7.756972, 7.352539, 7.434887], [6.345758, 1.236597, 6.704777], [7.756972, 3.584897, 6.076259]]}}, {"cell": "Σ9(221) tilt boundary with one Cr", "site": "interstitial, with like sites only 2.82 Å apart, 10 neighbours at 2.45–2.85 Å and the next at 3.92, +2.3 µB", "energy_from_the_grain_eV": 0.805, "dft_version": "0.2.0", "k_mesh": [6, 6, 2], "energy_eV": -55256.23687063937, "stress_GPa": [[0.5056, -0.3445, 0.0188], [-0.3445, -0.1431, -0.0943], [0.0188, -0.0943, -0.7037]], "total_site_moment_bohr_magnetons": 2.2, "start_made_by": "relaxation in the learned potential PET-OMat", "start_angstrom": {"symbols": ["Al", "Al", "Al", "Al", "Al", "Al", "Al", "Al", "Al", "Al", "Al", "Al", "Al", "Al", "Al", "Al", "Al", "Al", "Al", "Al", "Al", "Al", "Al", "Al", "Al", "Al", "Al", "Al", "Al", "Al", "Al", "Al", "Al", "Al", "Al", "Al", "Al", "Al", "Al", "Al", "Al", "Al", "Al", "Al", "Al", "Al", "Al", "Al", "Al", "Al", "Al", "Al", "Al", "Al", "Al", "Al", "Al", "Al", "Al", "Al", "Al", "Al", "Al", "Al", "Al", "Al", "Al", "Al", "Al", "Al", "Al", "Al", "Al", "Al", "Al", "Al", "Al", "Al", "Al", "Al", "Al", "Al", "Al", "Al", "Al", "Al", "Al", "Al", "Al", "Al", "Al", "Al", "Al", "Al", "Al", "Al", "Cr"], "cell": [[8.470856, 0.0, 0.0], [0.0, 8.470856, 0.0], [0.0, -1.976533, 22.169873]], "positions": [[0.706525, 6.096572, 17.302537], [2.120136, 0.07647, 17.183677], [0.710269, 2.200887, 18.543889], [2.118004, 4.578691, 19.165306], [0.705043, -1.355711, 19.780356], [2.128049, 0.896981, 20.493607], [0.686197, 3.194371, 21.116644], [2.122041, 5.672266, 21.704683], [0.674046, 1.493278, 0.316449], [2.12664, 3.676754, 1.033667], [0.697702, 6.100715, 1.361236], [2.199192, 8.818054, 2.203068], [0.641688, 2.429002, 3.400268], [2.093575, 4.663047, 3.554921], [0.685677, 6.037815, 5.75737], [2.199383, 0.394318, 4.853831], [0.70015, 2.307583, 15.942583], [2.112797, 4.66658, 15.403096], [0.699748, -1.354551, 14.792762], [2.115938, 0.906712, 14.072737], [0.700522, 3.294733, 13.37133], [2.113709, 5.655184, 12.793686], [0.70155, -0.487846, 12.069584], [2.113752, 1.879239, 11.425414], [0.700539, 4.234498, 10.785233], [2.119084, 6.569267, 10.095419], [0.695962, 0.497724, 9.447043], [2.126184, 2.844224, 8.76819], [0.686798, 5.131938, 8.168419], [2.116017, 7.591063, 7.513733], [0.674904, 1.448545, 6.812412], [2.126111, 3.604315, 6.03032], [3.526801, 6.094302, 17.290395], [4.93841, 0.082672, 17.198104], [3.533169, 2.244197, 18.600783], [4.936181, 4.588857, 19.169458], [3.540351, -1.357101, 19.758705], [4.958233, 0.899375, 20.480122], [3.493646, 3.286397, 21.333597], [4.918666, 5.640998, 21.729288], [3.597154, 1.473215, 0.280445], [4.90872, 3.744637, 1.045682], [3.406524, 6.375768, 1.943035], [5.073063, 8.619746, 2.224067], [3.622671, 2.389923, 3.487989], [5.066735, 4.743845, 3.547984], [3.396355, 6.397705, 5.188651], [5.081805, 0.134459, 4.851493], [3.523727, 2.307713, 15.972939], [4.936118, 4.664037, 15.406354], [3.522207, -1.355867, 14.792267], [4.932387, 0.907023, 14.077546], [3.52525, 3.299145, 13.365992], [4.933639, 5.657194, 12.792403], [3.522666, -0.485475, 12.079191], [4.936512, 1.881258, 11.43183], [3.524028, 4.253277, 10.739815], [4.929236, 6.567531, 10.090928], [3.530058, 0.491176, 9.462041], [4.948156, 2.850551, 8.779047], [3.488278, 5.196525, 7.944192], [4.899788, 7.555567, 7.487968], [3.600823, 1.435663, 6.831046], [4.908869, 3.706761, 6.032896], [6.348757, 6.101505, 17.296967], [7.762649, 0.076158, 17.164576], [6.351522, 2.231515, 18.562009], [7.760552, 4.57362, 19.148415], [6.355726, -1.371749, 19.785824], [7.758324, 0.897203, 20.490253], [6.31796, 3.220286, 21.19507], [7.742426, 5.615619, 21.706207], [6.407177, 1.483991, 0.353839], [7.720346, 3.763232, 1.129453], [6.187741, 6.196501, 1.538078], [7.910536, 8.362776, 2.238798], [6.451144, 2.268286, 3.557837], [7.827381, 5.212895, 3.539239], [6.194095, 6.167145, 5.578384], [7.93326, -0.133497, 4.869851], [6.348697, 2.305333, 15.951916], [7.759599, 4.669808, 15.407003], [6.344072, -1.355548, 14.790408], [7.758089, 0.903585, 14.067305], [6.346797, 3.298767, 13.369961], [7.758763, 5.658016, 12.798268], [6.341837, -0.482244, 12.072185], [7.757204, 1.876726, 11.422778], [6.344522, 4.248018, 10.768419], [7.752254, 6.569759, 10.114299], [6.337725, 0.492746, 9.434281], [7.749677, 2.846277, 8.764765], [6.316882, 5.148698, 8.080911], [7.726923, 7.531694, 7.528277], [6.405071, 1.447613, 6.744878], [7.732833, 3.69463, 5.924448], [1.310424, 6.966348, 3.552562]]}, "relaxed_by_dft_angstrom": {"symbols": ["Al", "Al", "Al", "Al", "Al", "Al", "Al", "Al", "Al", "Al", "Al", "Al", "Al", "Al", "Al", "Al", "Al", "Al", "Al", "Al", "Al", "Al", "Al", "Al", "Al", "Al", "Al", "Al", "Al", "Al", "Al", "Al", "Al", "Al", "Al", "Al", "Al", "Al", "Al", "Al", "Al", "Al", "Al", "Al", "Al", "Al", "Al", "Al", "Al", "Al", "Al", "Al", "Al", "Al", "Al", "Al", "Al", "Al", "Al", "Al", "Al", "Al", "Al", "Al", "Al", "Al", "Al", "Al", "Al", "Al", "Al", "Al", "Al", "Al", "Al", "Al", "Al", "Al", "Al", "Al", "Al", "Al", "Al", "Al", "Al", "Al", "Al", "Al", "Al", "Al", "Al", "Al", "Al", "Al", "Al", "Al", "Cr"], "cell": [[8.470856, 0.0, 0.0], [0.0, 8.470856, 0.0], [0.0, -1.976533, 22.169873]], "positions": [[0.709656, 6.0791, 17.282664], [2.124643, 0.05768, 17.157035], [0.705563, 2.188118, 18.553054], [2.117193, 4.582827, 19.122681], [0.705217, -1.35646, 19.736808], [2.129574, 0.880571, 20.476488], [0.698102, 3.197174, 21.110262], [2.116042, 5.647102, 21.687248], [0.687438, 1.477279, 0.284032], [2.117992, 3.689286, 1.013308], [0.612277, 6.103218, 1.366116], [2.219414, 8.825711, 2.184283], [0.692282, 2.385759, 3.480994], [2.152413, 4.633341, 3.547873], [0.621412, 6.033358, 5.713613], [2.217675, 0.398879, 4.881536], [0.708573, 2.336994, 15.957392], [2.121194, 4.677317, 15.393139], [0.703723, -1.338509, 14.796654], [2.117387, 0.921875, 14.09853], [0.70396, 3.297099, 13.376532], [2.116313, 5.667096, 12.796601], [0.703418, -0.47443, 12.095627], [2.114994, 1.876797, 11.439334], [0.69651, 4.244755, 10.794099], [2.114558, 6.586494, 10.109238], [0.697075, 0.491735, 9.459532], [2.122386, 2.84223, 8.801906], [0.695177, 5.141789, 8.174841], [2.108217, 7.575852, 7.502487], [0.684181, 1.457971, 6.834631], [2.1153, 3.64769, 6.06582], [3.534473, 6.084824, 17.281194], [4.943727, 0.065877, 17.162255], [3.531739, 2.228647, 18.58729], [4.934434, 4.590106, 19.139075], [3.539975, -1.3674, 19.745536], [4.952583, 0.892524, 20.475557], [3.506624, 3.252192, 21.277895], [4.91821, 5.614765, 21.724853], [3.593879, 1.480661, 0.264576], [4.919574, 3.743021, 1.044391], [3.391721, 6.323637, 1.776512], [5.0355, 8.598565, 2.221415], [3.660782, 2.367101, 3.506919], [5.020207, 4.769333, 3.538663], [3.393331, 6.319327, 5.294748], [5.035383, 0.120454, 4.865159], [3.529998, 2.334276, 15.973054], [4.94191, 4.673474, 15.393818], [3.528681, -1.339623, 14.798154], [4.937265, 0.923006, 14.09988], [3.5289, 3.301902, 13.371545], [4.939241, 5.670429, 12.790291], [3.527131, -0.472213, 12.096978], [4.937251, 1.884577, 11.437612], [3.522769, 4.261213, 10.760702], [4.92749, 6.582598, 10.098564], [3.527859, 0.48785, 9.454995], [4.945299, 2.859888, 8.797529], [3.500835, 5.188769, 8.016093], [4.905782, 7.541299, 7.478535], [3.587823, 1.464244, 6.849495], [4.909126, 3.727081, 6.034689], [6.350476, 6.088702, 17.283777], [7.766563, 0.058, 17.152022], [6.350538, 2.22464, 18.575051], [7.757442, 4.582512, 19.111598], [6.350604, -1.371646, 19.75856], [7.756969, 0.879871, 20.483435], [6.332391, 3.223827, 21.209909], [7.741768, 5.621496, 21.679705], [6.382276, 1.463542, 0.334155], [7.726386, 3.723819, 1.074751], [6.247237, 6.209999, 1.582075], [7.876851, 8.464103, 2.224092], [6.45476, 2.301983, 3.604347], [7.839616, 4.991505, 3.535133], [6.254488, 6.176425, 5.490557], [7.892251, -0.026126, 4.877852], [6.356145, 2.331897, 15.964881], [7.763975, 4.675351, 15.397725], [6.347698, -1.340768, 14.797352], [7.762296, 0.92195, 14.09459], [6.352692, 3.301419, 13.370993], [7.761167, 5.669989, 12.800218], [6.345176, -0.468178, 12.093905], [7.756152, 1.877801, 11.436096], [6.346726, 4.261677, 10.769182], [7.749543, 6.586554, 10.120274], [6.337459, 0.488293, 9.442774], [7.752117, 2.844454, 8.791585], [6.329944, 5.165182, 8.069834], [7.728724, 7.543303, 7.523767], [6.37434, 1.449824, 6.77454], [7.725558, 3.68706, 5.997227], [1.269432, 6.982937, 3.5529]]}}, {"cell": "clean Σ5(100) twist boundary", "dft_version": "0.2.0", "k_mesh": [6, 6, 3], "energy_eV": -54036.166328164334, "stress_GPa": [[-0.0822, -0.0, -0.0], [-0.0, -0.0822, -0.0], [-0.0, -0.0, 0.0607]], "total_site_moment_bohr_magnetons": 0.0, "start_made_by": "relaxation in the learned potential PET-OMat", "start_angstrom": {"symbols": ["Al", "Al", "Al", "Al", "Al", "Al", "Al", "Al", "Al", "Al", "Al", "Al", "Al", "Al", "Al", "Al", "Al", "Al", "Al", "Al", "Al", "Al", "Al", "Al", "Al", "Al", "Al", "Al", "Al", "Al", "Al", "Al", "Al", "Al", "Al", "Al", "Al", "Al", "Al", "Al", "Al", "Al", "Al", "Al", "Al", "Al", "Al", "Al", "Al", "Al", "Al", "Al", "Al", "Al", "Al", "Al", "Al", "Al", "Al", "Al", "Al", "Al", "Al", "Al", "Al", "Al", "Al", "Al", "Al", "Al", "Al", "Al", "Al", "Al", "Al", "Al", "Al", "Al", "Al", "Al", "Al", "Al", "Al", "Al", "Al", "Al", "Al", "Al", "Al", "Al", "Al", "Al", "Al", "Al", "Al", "Al", "Al", "Al", "Al", "Al"], "cell": [[8.470856, -2.823619, 0.0], [2.823619, 8.470856, 0.0], [0.0, 0.0, 20.58118]], "positions": [[8.517348, 2.844556, 16.66995], [2.781932, 2.82742, 16.66995], [2.834589, 5.615518, 16.66995], [8.473259, -2.81125, 16.311256], [8.464691, 0.056458, 16.66995], [9.920621, 4.264508, 18.564726], [4.254542, 4.212245, 18.564726], [7.044739, 1.459731, 18.564726], [1.37866, 1.407468, 18.564726], [9.885069, 1.424179, 18.669781], [8.473259, -2.81125, 0.010575], [8.441166, 0.01329, 0.010575], [8.47418, 2.868081, 0.010575], [2.8251, 2.803895, 0.010575], [2.858114, 5.658686, 0.010575], [1.37866, 1.407468, 2.037605], [9.885069, 1.424179, 1.93255], [9.920621, 4.264508, 2.037605], [4.254542, 4.212245, 2.037605], [7.044739, 1.459731, 2.037605], [2.781932, 2.82742, 3.932381], [2.834589, 5.615518, 3.932381], [5.64964, 2.835988, 4.291075], [8.464691, 0.056458, 3.932381], [8.517348, 2.844556, 3.932381], [3.141691, 6.536823, 14.222971], [8.15759, -0.864847, 14.222971], [7.596043, 3.151658, 14.222971], [9.885069, 1.424179, 14.581665], [3.703238, 2.520319, 14.222971], [7.943236, 1.160232, 12.328196], [1.678159, 2.305965, 12.328196], [9.621122, 3.366012, 12.328196], [3.356045, 4.511744, 12.328196], [5.64964, 2.835988, 12.22314], [9.885069, 1.424179, 10.301166], [3.654588, 2.527399, 10.301166], [3.13461, 6.488174, 10.301166], [8.16467, -0.816198, 10.301166], [7.644692, 3.144577, 10.301166], [3.356045, 4.511744, 8.274135], [8.473259, -2.81125, 8.379191], [7.943236, 1.160232, 8.274135], [1.678159, 2.305965, 8.274135], [9.621122, 3.366012, 8.274135], [8.15759, -0.864847, 6.37936], [7.596043, 3.151658, 6.37936], [9.885069, 1.424179, 6.020666], [3.703238, 2.520319, 6.37936], [3.141691, 6.536823, 6.37936], [2.870111, 0.020937, 16.66995], [8.42917, 5.651039, 16.66995], [5.658208, -0.03172, 16.66995], [5.64964, 2.835988, 16.311256], [5.641073, 5.703696, 16.66995], [4.273384, 1.44089, 18.564726], [7.078161, -1.434993, 18.564726], [4.22112, 7.106969, 18.564726], [7.025897, 4.231086, 18.564726], [4.237831, -1.39944, 18.669781], [5.64964, 2.835988, 0.010575], [5.617548, 5.660528, 0.010575], [2.826943, 0.044462, 0.010575], [8.472338, 5.627514, 0.010575], [5.681733, 0.011448, 0.010575], [7.025897, 4.231086, 2.037605], [4.237831, -1.39944, 1.93255], [4.273384, 1.44089, 2.037605], [7.078161, -1.434993, 2.037605], [4.22112, 7.106969, 2.037605], [8.42917, 5.651039, 3.932381], [5.658208, -0.03172, 3.932381], [0.002403, 0.012369, 4.291075], [5.641073, 5.703696, 3.932381], [2.870111, 0.020937, 3.932381], [5.96531, 0.889586, 14.222971], [5.333971, 4.782391, 14.222971], [1.948805, 0.328039, 14.222971], [4.237831, -1.39944, 14.581665], [9.350475, 5.343937, 14.222971], [5.119617, 6.80747, 12.328196], [7.325396, 5.129583, 12.328196], [3.973885, 0.542393, 12.328196], [6.179664, -1.135494, 12.328196], [0.002403, 0.012369, 12.22314], [4.237831, -1.39944, 10.301166], [9.301826, 5.351018, 10.301166], [5.958229, 0.840936, 10.301166], [5.341052, 4.83104, 10.301166], [1.997455, 0.320958, 10.301166], [6.179664, -1.135494, 8.274135], [5.64964, 2.835988, 8.379191], [5.119617, 6.80747, 8.274135], [7.325396, 5.129583, 8.274135], [3.973885, 0.542393, 8.274135], [5.333971, 4.782391, 6.37936], [1.948805, 0.328039, 6.37936], [4.237831, -1.39944, 6.020666], [9.350475, 5.343937, 6.37936], [5.96531, 0.889586, 6.37936]]}, "relaxed_by_dft_angstrom": {"symbols": ["Al", "Al", "Al", "Al", "Al", "Al", "Al", "Al", "Al", "Al", "Al", "Al", "Al", "Al", "Al", "Al", "Al", "Al", "Al", "Al", "Al", "Al", "Al", "Al", "Al", "Al", "Al", "Al", "Al", "Al", "Al", "Al", "Al", "Al", "Al", "Al", "Al", "Al", "Al", "Al", "Al", "Al", "Al", "Al", "Al", "Al", "Al", "Al", "Al", "Al", "Al", "Al", "Al", "Al", "Al", "Al", "Al", "Al", "Al", "Al", "Al", "Al", "Al", "Al", "Al", "Al", "Al", "Al", "Al", "Al", "Al", "Al", "Al", "Al", "Al", "Al", "Al", "Al", "Al", "Al", "Al", "Al", "Al", "Al", "Al", "Al", "Al", "Al", "Al", "Al", "Al", "Al", "Al", "Al", "Al", "Al", "Al", "Al", "Al", "Al"], "cell": [[8.470856, -2.823619, 0.0], [2.823619, 8.470856, 0.0], [0.0, 0.0, 20.58118]], "positions": [[8.516892, 2.835387, 16.662314], [2.782389, 2.836589, 16.662314], [2.825421, 5.615974, 16.662314], [8.473259, -2.811249, 16.359196], [8.47386, 0.056002, 16.662314], [9.909725, 4.260943, 18.573908], [4.250977, 4.223141, 18.573908], [7.048304, 1.448835, 18.573908], [1.389556, 1.411033, 18.573908], [9.885068, 1.424179, 18.658242], [8.473259, -2.811249, 0.010576], [8.453695, 0.012795, 0.010576], [8.473685, 2.855552, 0.010576], [2.825596, 2.816424, 0.010576], [2.845586, 5.659181, 0.010576], [1.389556, 1.411033, 2.028423], [9.885068, 1.424179, 1.944089], [9.909725, 4.260943, 2.028423], [4.250977, 4.223141, 2.028423], [7.048304, 1.448835, 2.028423], [2.782389, 2.836589, 3.940017], [2.825421, 5.615974, 3.940017], [5.64964, 2.835988, 4.243135], [8.47386, 0.056002, 3.940017], [8.516892, 2.835387, 3.940017], [3.134082, 6.541959, 14.230607], [8.165199, -0.869983, 14.230607], [7.590907, 3.144048, 14.230607], [9.885068, 1.424179, 14.533725], [3.708374, 2.527928, 14.230607], [7.933846, 1.153654, 12.319013], [1.684737, 2.296575, 12.319013], [9.614544, 3.375401, 12.319013], [3.365435, 4.518322, 12.319013], [5.64964, 2.835988, 12.234679], [9.885068, 1.424179, 10.301166], [3.66171, 2.53772, 10.301166], [3.12429, 6.495295, 10.301166], [8.174991, -0.823319, 10.301166], [7.637571, 3.134256, 10.301166], [3.365435, 4.518322, 8.283318], [8.473259, -2.811249, 8.367652], [7.933846, 1.153654, 8.283318], [1.684737, 2.296575, 8.283318], [9.614544, 3.375401, 8.283318], [8.165199, -0.869983, 6.371724], [7.590907, 3.144048, 6.371724], [9.885068, 1.424179, 6.068606], [3.708374, 2.527928, 6.371724], [3.134082, 6.541959, 6.371724], [2.869654, 0.011768, 16.662314], [8.429627, 5.660208, 16.662314], [5.649039, -0.031263, 16.662314], [5.64964, 2.835988, 16.359196], [5.650242, 5.703239, 16.662314], [4.262487, 1.437325, 18.573908], [7.074596, -1.424096, 18.573908], [4.224685, 7.096072, 18.573908], [7.036793, 4.234651, 18.573908], [4.237831, -1.39944, 18.658242], [5.64964, 2.835988, 0.010576], [5.630077, 5.660033, 0.010576], [2.826447, 0.031933, 0.010576], [8.472833, 5.640043, 0.010576], [5.669204, 0.011943, 0.010576], [7.036793, 4.234651, 2.028423], [4.237831, -1.39944, 1.944089], [4.262487, 1.437325, 2.028423], [7.074596, -1.424096, 2.028423], [4.224685, 7.096072, 2.028423], [8.429627, 5.660208, 3.940017], [5.649039, -0.031263, 3.940017], [0.002403, 0.01237, 4.243135], [5.650242, 5.703239, 3.940017], [2.869654, 0.011768, 3.940017], [5.957701, 0.894722, 14.230607], [5.34158, 4.777254, 14.230607], [1.943669, 0.32043, 14.230607], [4.237831, -1.39944, 14.533725], [9.355611, 5.351546, 14.230607], [5.110227, 6.800892, 12.319013], [7.331974, 5.120194, 12.319013], [3.967307, 0.551783, 12.319013], [6.189053, -1.128916, 12.319013], [0.002403, 0.01237, 12.234679], [4.237831, -1.39944, 10.301166], [9.308947, 5.361338, 10.301166], [5.947909, 0.848057, 10.301166], [5.351372, 4.823919, 10.301166], [1.990334, 0.310638, 10.301166], [6.189053, -1.128916, 8.283318], [5.64964, 2.835988, 8.367652], [5.110227, 6.800892, 8.283318], [7.331974, 5.120194, 8.283318], [3.967307, 0.551783, 8.283318], [5.34158, 4.777254, 6.371724], [1.943669, 0.32043, 6.371724], [4.237831, -1.39944, 6.068606], [9.355611, 5.351546, 6.371724], [5.957701, 0.894722, 6.371724]]}}, {"cell": "Σ5(100) twist boundary with one Cr", "site": "in place of one Al, 0.0 Å from site 3, with like sites only 2.79 Å apart, 12 neighbours at 2.71–2.91 Å and the next at 3.99, +2.7 µB", "energy_from_the_grain_eV": -0.17, "dft_version": "0.2.0", "k_mesh": [6, 6, 3], "energy_eV": -56879.02659194591, "stress_GPa": [[0.1273, -0.0039, -0.0057], [-0.0039, 0.1531, 0.0051], [-0.0057, 0.0051, 0.3724]], "total_site_moment_bohr_magnetons": 2.35, "start_made_by": "relaxation in the learned potential PET-OMat", "start_angstrom": {"symbols": ["Al", "Al", "Al", "Al", "Al", "Al", "Al", "Al", "Al", "Al", "Al", "Al", "Al", "Al", "Al", "Al", "Al", "Al", "Al", "Al", "Al", "Al", "Al", "Al", "Al", "Al", "Al", "Al", "Al", "Al", "Al", "Al", "Al", "Al", "Al", "Al", "Al", "Al", "Al", "Al", "Al", "Al", "Cr", "Al", "Al", "Al", "Al", "Al", "Al", "Al", "Al", "Al", "Al", "Al", "Al", "Al", "Al", "Al", "Al", "Al", "Al", "Al", "Al", "Al", "Al", "Al", "Al", "Al", "Al", "Al", "Al", "Al", "Al", "Al", "Al", "Al", "Al", "Al", "Al", "Al", "Al", "Al", "Al", "Al", "Al", "Al", "Al", "Al", "Al", "Al", "Al", "Al", "Al", "Al", "Al", "Al", "Al", "Al", "Al", "Al"], "cell": [[8.470856, -2.823619, 0.0], [2.823619, 8.470856, 0.0], [0.0, 0.0, 20.58118]], "positions": [[8.512977, 2.836771, 16.668569], [2.776421, 2.840399, 16.658955], [2.825395, 5.623428, 16.651643], [8.472694, -2.813211, 16.348654], [8.465687, 0.061271, 16.667367], [9.906446, 4.263781, 18.578721], [4.242855, 4.228906, 18.579565], [7.039669, 1.454659, 18.58363], [1.383019, 1.412632, 18.57856], [9.883089, 1.427503, 18.66466], [8.464423, -2.806077, 0.025991], [8.446428, 0.01647, 0.017133], [8.468529, 2.858307, 0.023129], [2.817342, 2.818474, 0.027276], [2.836519, 5.662533, 0.027521], [1.385631, 1.416784, 2.049259], [9.871101, 1.423998, 1.965631], [9.89367, 4.266108, 2.051836], [4.242116, 4.223369, 2.050602], [7.045828, 1.451624, 2.04351], [2.768594, 2.839128, 3.987577], [2.793349, 5.602163, 3.951152], [5.653809, 2.844241, 4.26794], [8.467268, 0.044254, 3.953891], [8.496375, 2.842192, 3.972809], [3.125042, 6.544436, 14.202568], [8.178168, -0.879471, 14.237094], [7.579854, 3.173409, 14.243225], [9.884387, 1.436264, 14.531031], [3.70561, 2.541028, 14.215494], [7.942852, 1.162985, 12.381009], [1.680797, 2.310738, 12.296524], [9.59968, 3.37309, 12.297331], [3.386899, 4.510079, 12.287999], [5.679463, 2.830902, 12.212006], [9.855212, 1.412221, 10.255566], [3.681787, 2.534285, 10.259329], [3.131033, 6.457869, 10.293359], [8.196658, -0.785244, 10.236918], [7.67268, 3.089991, 10.238354], [3.467368, 4.507704, 8.287626], [8.477692, -2.878115, 8.36864], [7.91021, 1.139954, 8.295129], [1.63464, 2.362371, 8.25331], [9.611035, 3.278271, 8.25923], [8.151683, -0.832952, 6.41786], [7.618273, 3.105499, 6.439772], [9.788742, 1.409271, 6.165285], [3.725271, 2.533985, 6.401214], [3.145305, 6.491353, 6.368775], [2.863035, 0.015365, 16.660928], [8.428763, 5.660708, 16.659862], [5.640511, -0.030616, 16.671994], [5.636552, 2.840625, 16.358761], [5.648897, 5.704953, 16.662861], [4.253271, 1.442596, 18.582592], [7.067531, -1.422348, 18.58151], [4.220366, 7.098212, 18.579305], [7.030477, 4.23896, 18.581294], [4.229871, -1.397059, 18.666657], [5.64195, 2.841255, 0.027768], [5.622883, 5.663846, 0.027235], [2.820276, 0.034576, 0.023874], [8.463909, 5.642717, 0.022988], [5.660022, 0.015548, 0.026654], [7.032521, 4.240409, 2.053612], [4.230885, -1.392245, 1.966218], [4.257552, 1.443069, 2.061619], [7.063491, -1.41743, 2.049342], [4.210716, 7.100925, 2.047481], [8.418046, 5.681241, 3.967508], [5.65256, -0.007869, 3.983809], [-0.017802, 0.002274, 4.265901], [5.629699, 5.711089, 3.955675], [2.857541, 0.015807, 3.967267], [5.944443, 0.895722, 14.241961], [5.337482, 4.784383, 14.217735], [1.951383, 0.324811, 14.212686], [4.238581, -1.404628, 14.527576], [9.359501, 5.365743, 14.213723], [5.116444, 6.810347, 12.304706], [7.350352, 5.145232, 12.305628], [3.971332, 0.569926, 12.300498], [6.224773, -1.096315, 12.288928], [-0.001176, 0.013785, 12.200658], [4.2594, -1.357938, 10.297878], [9.315872, 5.358117, 10.266027], [6.00915, 0.864045, 10.267782], [5.414942, 4.817085, 10.290214], [1.977152, 0.325323, 10.284014], [6.240971, -1.057644, 8.293651], [5.735432, 2.789455, 8.361458], [5.108558, 6.799076, 8.285398], [7.356398, 5.191242, 8.27939], [3.917352, 0.550199, 8.275531], [5.422809, 4.770866, 6.380975], [1.892729, 0.330366, 6.382208], [4.259639, -1.336896, 6.090406], [9.369798, 5.356868, 6.397466], [6.003815, 0.915131, 6.425398]]}, "relaxed_by_dft_angstrom": {"symbols": ["Al", "Al", "Al", "Al", "Al", "Al", "Al", "Al", "Al", "Al", "Al", "Al", "Al", "Al", "Al", "Al", "Al", "Al", "Al", "Al", "Al", "Al", "Al", "Al", "Al", "Al", "Al", "Al", "Al", "Al", "Al", "Al", "Al", "Al", "Al", "Al", "Al", "Al", "Al", "Al", "Al", "Al", "Cr", "Al", "Al", "Al", "Al", "Al", "Al", "Al", "Al", "Al", "Al", "Al", "Al", "Al", "Al", "Al", "Al", "Al", "Al", "Al", "Al", "Al", "Al", "Al", "Al", "Al", "Al", "Al", "Al", "Al", "Al", "Al", "Al", "Al", "Al", "Al", "Al", "Al", "Al", "Al", "Al", "Al", "Al", "Al", "Al", "Al", "Al", "Al", "Al", "Al", "Al", "Al", "Al", "Al", "Al", "Al", "Al", "Al"], "cell": [[8.470856, -2.823619, 0.0], [2.823619, 8.470856, 0.0], [0.0, 0.0, 20.58118]], "positions": [[8.51095, 2.835626, 16.667013], [2.773299, 2.837672, 16.660008], [2.821038, 5.621754, 16.654914], [8.464456, -2.810736, 16.355598], [8.463825, 0.060865, 16.668858], [9.905663, 4.262937, 18.577986], [4.243863, 4.225323, 18.57658], [7.041336, 1.453408, 18.581901], [1.384217, 1.410656, 18.576553], [9.881035, 1.425018, 18.6623], [8.464819, -2.809415, 0.020104], [8.446707, 0.015022, 0.014221], [8.46843, 2.857348, 0.020826], [2.819073, 2.818212, 0.019747], [2.838844, 5.660804, 0.022378], [1.387217, 1.414282, 2.041943], [9.877191, 1.423814, 1.954228], [9.900688, 4.26369, 2.043521], [4.246753, 4.223922, 2.040409], [7.042964, 1.449232, 2.032995], [2.779764, 2.834104, 3.966208], [2.808794, 5.607629, 3.943299], [5.651817, 2.840894, 4.265415], [8.470598, 0.051421, 3.94677], [8.502873, 2.834087, 3.954359], [3.12939, 6.548366, 14.21333], [8.179986, -0.873735, 14.236814], [7.582823, 3.161371, 14.240404], [9.883869, 1.434875, 14.535074], [3.707477, 2.536108, 14.223481], [7.940725, 1.159471, 12.351939], [1.682, 2.307425, 12.304105], [9.606751, 3.370551, 12.30699], [3.379753, 4.513218, 12.30335], [5.671248, 2.83388, 12.225059], [9.86305, 1.417036, 10.276332], [3.674738, 2.538507, 10.282548], [3.128518, 6.472932, 10.297431], [8.182215, -0.79581, 10.262354], [7.662486, 3.108858, 10.267658], [3.411567, 4.513213, 8.293423], [8.471823, -2.839514, 8.368029], [7.924692, 1.155852, 8.288708], [1.651656, 2.340546, 8.277481], [9.609662, 3.320618, 8.279866], [8.163238, -0.835348, 6.406834], [7.615834, 3.12269, 6.414664], [9.840561, 1.421766, 6.118248], [3.719603, 2.538216, 6.397793], [3.139492, 6.50825, 6.375605], [2.861814, 0.013385, 16.665218], [8.422736, 5.660614, 16.660319], [5.642062, -0.027951, 16.671003], [5.639726, 2.836851, 16.361815], [5.647094, 5.70405, 16.663477], [4.254308, 1.441272, 18.579478], [7.068797, -1.422145, 18.578696], [4.21962, 7.095698, 18.578492], [7.031921, 4.238002, 18.57976], [4.234337, -1.397744, 18.664223], [5.641628, 2.839253, 0.019977], [5.62427, 5.662814, 0.020308], [2.820721, 0.034944, 0.020013], [8.46572, 5.64252, 0.021129], [5.661915, 0.014985, 0.018957], [7.033825, 4.236142, 2.04295], [4.232667, -1.397247, 1.959528], [4.260938, 1.441501, 2.049936], [7.068569, -1.422101, 2.04218], [4.214549, 7.098904, 2.040078], [8.422794, 5.671431, 3.956188], [5.650718, -0.017527, 3.967111], [-0.008538, 0.006081, 4.258781], [5.637916, 5.705693, 3.952773], [2.859979, 0.011866, 3.955772], [5.95731, 0.891647, 14.23933], [5.338779, 4.779786, 14.22398], [1.954196, 0.326663, 14.221022], [4.243018, -1.403202, 14.526977], [9.359294, 5.357265, 14.224765], [5.117964, 6.807012, 12.316799], [7.346, 5.136243, 12.316307], [3.969711, 0.562794, 12.312665], [6.210996, -1.109713, 12.306633], [0.000445, 0.011151, 12.219027], [4.256353, -1.365552, 10.299043], [9.31329, 5.363085, 10.283263], [5.993415, 0.862905, 10.283868], [5.393172, 4.825249, 10.297705], [1.97844, 0.323696, 10.292624], [6.221995, -1.077399, 8.293683], [5.705745, 2.815668, 8.374254], [5.119859, 6.808977, 8.282921], [7.354298, 5.159783, 8.285081], [3.948522, 0.564539, 8.282714], [5.392515, 4.772685, 6.388657], [1.9127, 0.337424, 6.381579], [4.255189, -1.359964, 6.0883], [9.366165, 5.359575, 6.391556], [5.991402, 0.912021, 6.408269]]}}, {"cell": "Σ5(100) twist boundary with one Cr", "site": "in place of one Al, 0.0 Å from site 5, 12 neighbours at 2.78 Å and the next at 4.01, +2.8 µB", "energy_from_the_grain_eV": -0.049, "dft_version": "0.2.0", "k_mesh": [6, 6, 3], "energy_eV": -56878.906115686805, "stress_GPa": [[0.1319, -0.0, -0.0], [-0.0, 0.1319, -0.0], [-0.0, -0.0, 0.3467]], "total_site_moment_bohr_magnetons": 2.46, "start_made_by": "relaxation in the learned potential PET-OMat", "start_angstrom": {"symbols": ["Al", "Al", "Al", "Al", "Al", "Al", "Al", "Al", "Al", "Al", "Cr", "Al", "Al", "Al", "Al", "Al", "Al", "Al", "Al", "Al", "Al", "Al", "Al", "Al", "Al", "Al", "Al", "Al", "Al", "Al", "Al", "Al", "Al", "Al", "Al", "Al", "Al", "Al", "Al", "Al", "Al", "Al", "Al", "Al", "Al", "Al", "Al", "Al", "Al", "Al", "Al", "Al", "Al", "Al", "Al", "Al", "Al", "Al", "Al", "Al", "Al", "Al", "Al", "Al", "Al", "Al", "Al", "Al", "Al", "Al", "Al", "Al", "Al", "Al", "Al", "Al", "Al", "Al", "Al", "Al", "Al", "Al", "Al", "Al", "Al", "Al", "Al", "Al", "Al", "Al", "Al", "Al", "Al", "Al", "Al", "Al", "Al", "Al", "Al", "Al"], "cell": [[8.470856, -2.823619, 0.0], [2.823619, 8.470856, 0.0], [0.0, 0.0, 20.58118]], "positions": [[8.524413, 2.817395, 16.694982], [2.776303, 2.861518, 16.694982], [2.827333, 5.639138, 16.691753], [8.473976, -2.807781, 16.328857], [8.473383, 0.039774, 16.691753], [9.940031, 4.285112, 18.628721], [4.266112, 4.257342, 18.589805], [7.034604, 1.421572, 18.589805], [1.360684, 1.393801, 18.628721], [9.885786, 1.427647, 18.712365], [8.473976, -2.807781, 0.015318], [8.444963, -0.062774, 0.015318], [8.427534, 2.814534, 0.015318], [2.873181, 2.864378, 0.015318], [2.855753, 5.741688, 0.015318], [1.360684, 1.393801, 1.983094], [9.885786, 1.427647, 1.89945], [9.940031, 4.285112, 1.983094], [4.266112, 4.257342, 2.022011], [7.034604, 1.421572, 2.022011], [2.776303, 2.861518, 3.916833], [2.827333, 5.639138, 3.920061], [5.650358, 2.839457, 4.240522], [8.473383, 0.039774, 3.920061], [8.524413, 2.817395, 3.916833], [3.138456, 6.542178, 14.243094], [8.16226, -0.863265, 14.243094], [7.594163, 3.140959, 14.253324], [9.885786, 1.427647, 14.560391], [3.706552, 2.537955, 14.253324], [7.93148, 1.157268, 12.330956], [1.684966, 2.30222, 12.330755], [9.615749, 3.376694, 12.330755], [3.369235, 4.521645, 12.330956], [5.650358, 2.839457, 12.248423], [9.885786, 1.427647, 10.305908], [3.663849, 2.541378, 10.305908], [3.125141, 6.497946, 10.305908], [8.175574, -0.819033, 10.305908], [7.636866, 3.137536, 10.305908], [3.369235, 4.521645, 8.280859], [8.473976, -2.807781, 8.369651], [7.93148, 1.157268, 8.280859], [1.684966, 2.30222, 8.281061], [9.615749, 3.376694, 8.281061], [8.16226, -0.863265, 6.36872], [7.594163, 3.140959, 6.35849], [9.885786, 1.427647, 6.051424], [3.706552, 2.537955, 6.35849], [3.138456, 6.542178, 6.36872], [2.850675, 0.016431, 16.691753], [8.45004, 5.662483, 16.691753], [5.628295, -0.034598, 16.694982], [5.650358, 2.839457, 16.371293], [5.67242, 5.713511, 16.694982], [4.232472, 1.455212, 18.589805], [7.096013, -1.450217, 18.628721], [4.204702, 7.12913, 18.628721], [7.068242, 4.223702, 18.589805], [4.238548, -1.395971, 18.712365], [5.650358, 2.839457, 0.015318], [5.67528, 5.616634, 0.015318], [2.748126, 0.044851, 0.015318], [8.552589, 5.634062, 0.015318], [5.625435, 0.062279, 0.015318], [7.068242, 4.223702, 2.022011], [4.238548, -1.395971, 1.89945], [4.232472, 1.455212, 2.022011], [7.096013, -1.450217, 1.983094], [4.204702, 7.12913, 1.983094], [8.45004, 5.662483, 3.920061], [5.628295, -0.034598, 3.916833], [0.00312, 0.015838, 4.282959], [5.67242, 5.713511, 3.916833], [2.850675, 0.016431, 3.920061], [5.951859, 0.895651, 14.253324], [5.348856, 4.783262, 14.253324], [1.947636, 0.327555, 14.243094], [4.238548, -1.395971, 14.560391], [9.353078, 5.351359, 14.243094], [5.11312, 6.804848, 12.330755], [7.332546, 5.120579, 12.330956], [3.968169, 0.558335, 12.330956], [6.187594, -1.125935, 12.330755], [0.00312, 0.015838, 12.242164], [4.238548, -1.395971, 10.305908], [9.308846, 5.364672, 10.305908], [5.948438, 0.852948, 10.305908], [5.352277, 4.825966, 10.305908], [1.991869, 0.314241, 10.305908], [6.187594, -1.125935, 8.281061], [5.650358, 2.839457, 8.363392], [5.11312, 6.804848, 8.281061], [7.332546, 5.120579, 8.280859], [3.968169, 0.558335, 8.280859], [5.348856, 4.783262, 6.35849], [1.947636, 0.327555, 6.36872], [4.238548, -1.395971, 6.051424], [9.353078, 5.351359, 6.36872], [5.951859, 0.895651, 6.35849]]}, "relaxed_by_dft_angstrom": {"symbols": ["Al", "Al", "Al", "Al", "Al", "Al", "Al", "Al", "Al", "Al", "Cr", "Al", "Al", "Al", "Al", "Al", "Al", "Al", "Al", "Al", "Al", "Al", "Al", "Al", "Al", "Al", "Al", "Al", "Al", "Al", "Al", "Al", "Al", "Al", "Al", "Al", "Al", "Al", "Al", "Al", "Al", "Al", "Al", "Al", "Al", "Al", "Al", "Al", "Al", "Al", "Al", "Al", "Al", "Al", "Al", "Al", "Al", "Al", "Al", "Al", "Al", "Al", "Al", "Al", "Al", "Al", "Al", "Al", "Al", "Al", "Al", "Al", "Al", "Al", "Al", "Al", "Al", "Al", "Al", "Al", "Al", "Al", "Al", "Al", "Al", "Al", "Al", "Al", "Al", "Al", "Al", "Al", "Al", "Al", "Al", "Al", "Al", "Al", "Al", "Al"], "cell": [[8.470856, -2.823619, 0.0], [2.823619, 8.470856, 0.0], [0.0, 0.0, 20.58118]], "positions": [[8.524183, 2.822472, 16.685419], [2.776532, 2.856442, 16.685419], [2.828106, 5.639015, 16.682697], [8.473976, -2.807781, 16.343743], [8.472609, 0.039899, 16.682697], [9.932667, 4.27931, 18.612704], [4.26095, 4.249346, 18.587918], [7.039765, 1.429568, 18.587918], [1.368048, 1.399603, 18.612704], [9.885786, 1.427647, 18.690687], [8.473976, -2.807781, 0.015318], [8.44589, -0.032218, 0.015318], [8.459133, 2.837068, 0.015318], [2.841582, 2.841845, 0.015318], [2.854826, 5.711131, 0.015318], [1.368048, 1.399603, 1.999112], [9.885786, 1.427647, 1.921128], [9.932667, 4.27931, 1.999112], [4.26095, 4.249346, 2.023897], [7.039765, 1.429568, 2.023897], [2.776532, 2.856442, 3.926396], [2.828106, 5.639015, 3.929118], [5.650358, 2.839457, 4.245999], [8.472609, 0.039899, 3.929118], [8.524183, 2.822472, 3.926396], [3.140965, 6.545062, 14.237683], [8.15975, -0.866149, 14.237683], [7.594383, 3.13836, 14.248703], [9.885786, 1.427647, 14.547144], [3.706332, 2.540553, 14.248703], [7.932848, 1.157352, 12.328368], [1.684574, 2.302931, 12.327391], [9.616141, 3.375983, 12.327391], [3.367867, 4.521561, 12.328368], [5.650358, 2.839457, 12.247798], [9.885786, 1.427647, 10.305908], [3.661818, 2.543467, 10.305908], [3.123105, 6.498031, 10.305908], [8.177611, -0.819118, 10.305908], [7.638897, 3.135447, 10.305908], [3.367867, 4.521561, 8.283447], [8.473976, -2.807781, 8.370691], [7.932848, 1.157352, 8.283447], [1.684574, 2.302931, 8.284424], [9.616141, 3.375983, 8.284424], [8.15975, -0.866149, 6.374132], [7.594383, 3.13836, 6.363112], [9.885786, 1.427647, 6.064671], [3.706332, 2.540553, 6.363112], [3.140965, 6.545062, 6.374132], [2.850799, 0.017205, 16.682697], [8.449916, 5.661708, 16.682697], [5.633373, -0.034369, 16.685419], [5.650358, 2.839457, 16.365816], [5.667343, 5.713282, 16.685419], [4.240469, 1.450049, 18.587918], [7.090211, -1.442853, 18.612704], [4.210504, 7.121767, 18.612704], [7.060246, 4.228864, 18.587918], [4.238548, -1.395971, 18.690687], [5.650358, 2.839457, 0.015318], [5.652746, 5.648232, 0.015318], [2.778683, 0.043925, 0.015318], [8.522032, 5.634989, 0.015318], [5.647969, 0.030681, 0.015318], [7.060246, 4.228864, 2.023897], [4.238548, -1.395971, 1.921128], [4.240469, 1.450049, 2.023897], [7.090211, -1.442853, 1.999112], [4.210504, 7.121767, 1.999112], [8.449916, 5.661708, 3.929118], [5.633373, -0.034369, 3.926396], [0.00312, 0.015838, 4.268072], [5.667343, 5.713282, 3.926396], [2.850799, 0.017205, 3.929118], [5.949261, 0.895431, 14.248703], [5.351454, 4.783482, 14.248703], [1.944752, 0.330064, 14.237683], [4.238548, -1.395971, 14.547144], [9.355963, 5.348849, 14.237683], [5.113831, 6.80524, 12.327391], [7.332462, 5.121947, 12.328368], [3.968253, 0.556966, 12.328368], [6.186884, -1.126327, 12.327391], [0.00312, 0.015838, 12.241125], [4.238548, -1.395971, 10.305908], [9.308932, 5.36671, 10.305908], [5.946348, 0.850918, 10.305908], [5.354368, 4.827996, 10.305908], [1.991783, 0.312204, 10.305908], [6.186884, -1.126327, 8.284424], [5.650358, 2.839457, 8.364017], [5.113831, 6.80524, 8.284424], [7.332462, 5.121947, 8.283447], [3.968253, 0.556966, 8.283447], [5.351454, 4.783482, 6.363112], [1.944752, 0.330064, 6.374132], [4.238548, -1.395971, 6.064671], [9.355963, 5.348849, 6.374132], [5.949261, 0.895431, 6.363112]]}}, {"cell": "Σ5(100) twist boundary with one Cr", "site": "interstitial, with like sites only 2.73 Å apart, 10 neighbours at 2.41–2.91 Å and the next at 4.15, +1.3 µB", "energy_from_the_grain_eV": 0.769, "dft_version": "0.2.0", "k_mesh": [6, 6, 3], "energy_eV": -57418.496730649334, "stress_GPa": [[-0.7459, -0.0153, 0.6863], [-0.0153, -0.7867, -0.2288], [0.6863, -0.2288, -0.2704]], "total_site_moment_bohr_magnetons": 1.25, "start_made_by": "relaxation in the learned potential PET-OMat", "start_angstrom": {"symbols": ["Al", "Al", "Al", "Al", "Al", "Al", "Al", "Al", "Al", "Al", "Al", "Al", "Al", "Al", "Al", "Al", "Al", "Al", "Al", "Al", "Al", "Al", "Al", "Al", "Al", "Al", "Al", "Al", "Al", "Al", "Al", "Al", "Al", "Al", "Al", "Al", "Al", "Al", "Al", "Al", "Al", "Al", "Al", "Al", "Al", "Al", "Al", "Al", "Al", "Al", "Al", "Al", "Al", "Al", "Al", "Al", "Al", "Al", "Al", "Al", "Al", "Al", "Al", "Al", "Al", "Al", "Al", "Al", "Al", "Al", "Al", "Al", "Al", "Al", "Al", "Al", "Al", "Al", "Al", "Al", "Al", "Al", "Al", "Al", "Al", "Al", "Al", "Al", "Al", "Al", "Al", "Al", "Al", "Al", "Al", "Al", "Al", "Al", "Al", "Al", "Cr"], "cell": [[8.470856, -2.823619, 0.0], [2.823619, 8.470856, 0.0], [0.0, 0.0, 20.58118]], "positions": [[8.336955, 2.869872, 16.702701], [2.602013, 2.904972, 16.601518], [2.591436, 5.711714, 16.673368], [8.442538, -2.779684, 16.351835], [8.286121, 0.209468, 16.547721], [9.697346, 4.309408, 18.620891], [4.040374, 4.305215, 18.566266], [6.85387, 1.532881, 18.63819], [1.18881, 1.521186, 18.592633], [9.688606, 1.470006, 18.645435], [8.291661, -2.718581, -0.006955], [8.249652, 0.069157, -0.007867], [8.294317, 2.919837, 0.031255], [2.626607, 2.89954, 0.040959], [2.658559, 5.716543, 0.019328], [1.231061, 1.475578, 2.04584], [9.709931, 1.455343, 1.95281], [9.756304, 4.328867, 2.01152], [4.098419, 4.275651, 2.053551], [6.888818, 1.499077, 2.023299], [2.664668, 2.864327, 3.967459], [2.659945, 5.66846, 3.90801], [5.596682, 2.881563, 4.210258], [8.30405, 0.104972, 3.985662], [8.396928, 2.87222, 3.9084], [3.412867, 6.448479, 14.282904], [8.607401, -0.854731, 14.133194], [7.747456, 3.066371, 14.17657], [10.066276, 1.476917, 14.427938], [3.885615, 2.477105, 14.277753], [8.13173, 1.106928, 12.241082], [1.950215, 2.234348, 12.229324], [9.825615, 3.308124, 12.275584], [3.575071, 4.460315, 12.313006], [5.826216, 2.757469, 12.233836], [10.064448, 1.365766, 10.257692], [3.86268, 2.487517, 10.257133], [3.293947, 6.422762, 10.278114], [8.338189, -0.910128, 10.320762], [7.811546, 3.08076, 10.266837], [3.510896, 4.471491, 8.244541], [8.60973, -2.88453, 8.349992], [8.083489, 1.100853, 8.274793], [1.833646, 2.245779, 8.286016], [9.767588, 3.347602, 8.261889], [8.317731, -0.92419, 6.392671], [7.700887, 3.104233, 6.389691], [9.946689, 1.43156, 6.087834], [3.811103, 2.482183, 6.330632], [3.291279, 6.487409, 6.311688], [2.636049, 0.090363, 16.716234], [8.09776, 5.564518, 16.607178], [5.296338, 0.248957, 16.746077], [5.528227, 2.989601, 16.451334], [5.363035, 5.798423, 16.596366], [4.004677, 1.549528, 18.649948], [6.858502, -1.384945, 18.278584], [4.002325, 7.167676, 18.594622], [6.81948, 4.310169, 18.603688], [3.992639, -1.358227, 18.657982], [5.462998, 2.899583, 0.040399], [5.44274, 5.706498, 0.019978], [2.636036, 0.089028, 0.027826], [8.308857, 5.721136, -0.018546], [5.478469, 0.043111, -0.02267], [6.889588, 4.306935, 2.036203], [4.076595, -1.373484, 1.9481], [4.104791, 1.488731, 2.012076], [6.919124, -1.362581, 2.01982], [4.064061, 7.148418, 2.013703], [8.318474, 5.695687, 3.962011], [5.486399, 0.019587, 3.90542], [-0.055514, 0.057879, 4.209823], [5.483663, 5.756613, 3.986403], [2.7483, 0.042537, 3.908124], [6.191882, 0.907548, 14.331549], [5.578122, 4.716152, 14.205903], [2.16962, 0.24584, 14.163036], [4.273257, -1.389923, 14.527437], [9.555599, 5.078571, 14.272092], [5.322986, 6.727456, 12.28465], [7.522866, 5.034236, 12.258381], [4.185905, 0.522155, 12.286639], [6.377328, -1.224555, 12.600688], [0.215193, -0.099078, 12.22129], [4.43062, -1.431567, 10.305046], [9.480692, 5.330523, 10.316638], [6.13687, 0.773418, 10.305959], [5.52732, 4.76029, 10.278763], [2.168829, 0.244765, 10.270266], [6.342249, -1.17029, 8.278272], [5.800358, 2.758534, 8.345282], [5.262042, 6.749091, 8.284388], [7.487374, 5.085178, 8.286572], [4.124739, 0.511019, 8.252251], [5.497362, 4.722655, 6.39008], [2.051123, 0.27493, 6.389966], [4.303379, -1.395086, 6.088269], [9.457729, 5.315934, 6.33608], [6.11484, 0.834709, 6.312429], [6.62637, -1.279384, 15.439636]]}, "relaxed_by_dft_angstrom": {"symbols": ["Al", "Al", "Al", "Al", "Al", "Al", "Al", "Al", "Al", "Al", "Al", "Al", "Al", "Al", "Al", "Al", "Al", "Al", "Al", "Al", "Al", "Al", "Al", "Al", "Al", "Al", "Al", "Al", "Al", "Al", "Al", "Al", "Al", "Al", "Al", "Al", "Al", "Al", "Al", "Al", "Al", "Al", "Al", "Al", "Al", "Al", "Al", "Al", "Al", "Al", "Al", "Al", "Al", "Al", "Al", "Al", "Al", "Al", "Al", "Al", "Al", "Al", "Al", "Al", "Al", "Al", "Al", "Al", "Al", "Al", "Al", "Al", "Al", "Al", "Al", "Al", "Al", "Al", "Al", "Al", "Al", "Al", "Al", "Al", "Al", "Al", "Al", "Al", "Al", "Al", "Al", "Al", "Al", "Al", "Al", "Al", "Al", "Al", "Al", "Al", "Cr"], "cell": [[8.470856, -2.823619, 0.0], [2.823619, 8.470856, 0.0], [0.0, 0.0, 20.58118]], "positions": [[8.320641, 2.880665, 16.710606], [2.612795, 2.890909, 16.611787], [2.589049, 5.699858, 16.670367], [8.423144, -2.803371, 16.356668], [8.299135, 0.208434, 16.570059], [9.706266, 4.311688, 18.60441], [4.044027, 4.302716, 18.573262], [6.851508, 1.535483, 18.630989], [1.187971, 1.509369, 18.589193], [9.691474, 1.474067, 18.654089], [8.283323, -2.722714, -0.012707], [8.250262, 0.066627, -0.010371], [8.296844, 2.92117, 0.026], [2.625158, 2.895568, 0.035899], [2.662973, 5.723282, 0.019833], [1.222131, 1.473362, 2.040726], [9.713527, 1.461614, 1.954226], [9.754547, 4.33345, 2.013149], [4.09475, 4.279383, 2.051623], [6.888313, 1.494269, 2.020402], [2.663874, 2.864599, 3.96169], [2.667144, 5.673486, 3.914239], [5.579692, 2.873661, 4.216059], [8.309611, 0.111308, 3.978825], [8.391476, 2.880776, 3.907496], [3.430118, 6.443529, 14.281464], [8.614619, -0.852317, 14.139716], [7.766984, 3.065218, 14.168665], [10.075472, 1.470844, 14.446099], [3.86855, 2.472323, 14.267485], [8.135181, 1.107592, 12.248283], [1.935916, 2.24016, 12.230502], [9.825655, 3.311604, 12.264097], [3.570649, 4.460509, 12.306009], [5.826358, 2.762439, 12.225182], [10.064775, 1.363139, 10.26051], [3.861455, 2.483469, 10.262192], [3.293143, 6.429505, 10.275453], [8.34115, -0.901381, 10.319305], [7.810324, 3.083343, 10.272091], [3.51607, 4.472276, 8.246468], [8.61072, -2.873882, 8.353319], [8.081007, 1.096704, 8.277689], [1.833647, 2.249847, 8.278759], [9.768698, 3.343326, 8.260159], [8.311132, -0.918583, 6.385988], [7.710382, 3.107808, 6.390596], [9.95554, 1.415045, 6.082032], [3.811901, 2.481924, 6.336402], [3.285923, 6.501907, 6.322169], [2.629273, 0.094161, 16.722293], [8.080661, 5.550866, 16.6079], [5.292012, 0.255219, 16.739555], [5.517226, 2.990259, 16.433173], [5.346264, 5.804813, 16.597807], [4.019604, 1.545597, 18.648769], [6.849034, -1.376931, 18.335763], [4.005231, 7.162966, 18.609096], [6.821536, 4.312977, 18.615175], [3.997678, -1.352308, 18.655784], [5.461161, 2.897677, 0.037581], [5.44743, 5.711409, 0.022639], [2.635783, 0.09293, 0.025548], [8.30784, 5.715916, -0.019865], [5.481349, 0.051886, -0.021213], [6.886134, 4.304181, 2.037932], [4.082191, -1.364372, 1.944772], [4.107232, 1.491986, 2.019332], [6.914814, -1.364583, 2.020828], [4.060269, 7.153743, 2.019669], [8.316458, 5.697154, 3.961462], [5.495042, 0.020114, 3.912103], [-0.07707, 0.055671, 4.217094], [5.496647, 5.764999, 3.975922], [2.744064, 0.050298, 3.907462], [6.180849, 0.91453, 14.309213], [5.572917, 4.705235, 14.208904], [2.177319, 0.244812, 14.156978], [4.274559, -1.420509, 14.522603], [9.561088, 5.05739, 14.271371], [5.317836, 6.725431, 12.270175], [7.517098, 5.041411, 12.274862], [4.179486, 0.512197, 12.290079], [6.389711, -1.223824, 12.543509], [0.214713, -0.091319, 12.223488], [4.43481, -1.439876, 10.310799], [9.478374, 5.325737, 10.317956], [6.134864, 0.77176, 10.308463], [5.527831, 4.768329, 10.278258], [2.171372, 0.247733, 10.272543], [6.344496, -1.174477, 8.277263], [5.801244, 2.765709, 8.343865], [5.268272, 6.751076, 8.278422], [7.49153, 5.087789, 8.284943], [4.130553, 0.503888, 8.257365], [5.494617, 4.730995, 6.383852], [2.059169, 0.278597, 6.39063], [4.319299, -1.409786, 6.080998], [9.460223, 5.315899, 6.336629], [6.114193, 0.843114, 6.319267], [6.626956, -1.277627, 15.439636]]}}], "run_times": ["r²SCAN equation of state in the DFT code (1 atoms): 5 s on 16 vCPUs (AMD EPYC).", "vibrations with the learned potential PET-OMat (108 atoms): 67 s on 16 vCPUs (Intel Xeon).", "search for sites, and vibrations, with the learned potential PET-OMat, 4 runs (88 to 108 atoms): 76 to 261 s each on 16 vCPUs (AMD EPYC, Intel Xeon).", "r²SCAN relaxation, 5 runs (88 to 108 atoms): 35 to 219 s each on 16 vCPUs (AMD EPYC).", "search for the boundary's structure with the learned potential PET-OMat, 3 runs (88 to 100 atoms): 37 to 52 s each on 16 vCPUs (Intel Xeon).", "r²SCAN relaxation, 10 runs (88 to 101 atoms): 88 to 1,027 s each on 60 vCPUs (AMD EPYC)."]}